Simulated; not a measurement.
{"series": "XPS shifts: added H atoms in amorphous Ga₂O₃", "what_changes": "the site", "about": "These values are gathered from the members' own records, and the series may have further members that aren't given here. A pair of members is compared in the methods that have both. The methods disagree on it if two put it in opposite orders, each by more than any stated margin, and it's otherwise too close to tell if one is within that margin. Signs are counted likewise. A percentage is null where the mean size is within the margin. Agreement between methods doesn't show that they're right.", "quantities": [{"quantity": "the change from the perfect film in the mean initial-state shift of the O within 4 Å of the defect at charge −1, in eV", "methods_and_checks": ["Plane-wave PAW DFT in VASP 6.6.1, with the potentials In_d, Ga_d_GW, Zn, O and H, at 450 eV, in a periodic amorphous cell of about 72 metal atoms, made self-consistent at the one k-point (¼, ¼, ¼). Each run begins with a rough one in PBEsol, which in a charged cell gives a BRMIX warning, as it starts from neutral atoms. Every run is a single point at a structure that r²SCAN relaxed in our DFT code, in a cell that a learned potential had quenched. A defect's structure is a minimum from a search about one site. It needn't be the lowest there, nor its charge the stable one. The cell has one defect for about 100 O, and a uniform background cancels any charge. Its O are matched to the perfect film's by the least movement, which also names any vacant site, and a distance from the defect is from the nearest of that site and its H. r²SCAN and LAK are meta-GGAs, and HSE06 is a screened hybrid. A shift is a core electron's binding energy, as XPS sees it, less its element's mean in the perfect cell. An initial-state shift has no hole, and is that of the depth of r²SCAN's 1s level, for the metals too. A shift with the hole comes from the cost in total energy of taking an electron from one atom's O 1s, In 3d, Ga 2p or Zn 2p shell and out of the cell, while the valence electrons relax, without spin, and the atoms and the other core electrons are held. That cost less the 1s level's depth is set against its mean over eight O, or two atoms of that metal, drawn at random from the perfect cell, and the difference is added to the initial-state shift. A defect's cell is aligned with the perfect one on the levels of the half of the atoms that lie furthest from the defect. The atoms described are any hydroxyl's O, the nearest metal to any H on metal and, where electrons are trapped, the nearby metal or pair of metals whose spheres gain most s electrons in r²SCAN. Beside an H, those must also match the metals that hold the electrons in our DFT code. If that leaves no O or no metal, the most changed one is added, which is that within 4 Å whose 1s level the defect moves most, up or down. In, Ga and Zn count as bonded to O within 2.65, 2.35 and 2.5 Å, and to H within 2.45, 2.2 and 2.25, and H to O within 1.3. An initial-state shift can have the wrong sign beside a defect: in our first 450 or so defects, r²SCAN's hole added 0.4 to 1.0 eV at a hydroxyl, and took 0.3 to 1.0 eV from a metal with trapped electrons, 0.2 ± 0.1 from a hydride's metal and 0.1 ± 0.2 from an O beside a vacancy. Beside a charged defect that was alone, with no free carriers, the shifts would be roughly 0.2 eV higher for each positive charge and lower for each negative one, which can be 100% of them, and that isn't added. The few drawn atoms leave the zero of the shifts with a hole unsure by about 0.04 eV, or 8% of a shift of 0.5 eV. In five defects' cells, a cutoff of 600 eV or four k-points moved r²SCAN's shifts by at most 0.01 eV, or 2% of their mean size. Between gases, such shifts were within about 5% of those of PySCF with all electrons, though each metal had only two or three gases. No larger cell was tried, and no second code has repeated a film. Against hydroxyls' measured O 1s shifts in eight crystalline hydroxides and oxyhydroxides, r²SCAN's were 14% (0.16 eV) off on average, mostly too small, which passes our bar of 25%. LAK's and HSE06's were 12% off. In amorphous InGaZnO₄, ZnGa₂O₄ and ZnAl₂O₄, seven separations of O 1s from a metal's line, less the same in that metal's own oxide, were 92% (0.23 eV) off in r²SCAN, which misses that bar, though the sources themselves scatter by 0.1 to 0.3 eV. The shifts of metal–metal bonds in GaSe and InSe had the right sign and were 33% too small, but are too few for a test. No shift at a vacancy or a hydride was checked."], "members": [{"member": "cell 1, site 107", "note": "Its form is of a sort that usually isn't the lowest at this charge. Its form relaxes to another structure in HSE06.", "r²SCAN": -0.03}, {"member": "cell 1, site 108", "note": "Its form is of a sort that usually isn't the lowest at this charge.", "r²SCAN": -0.21}, {"member": "cell 1, site 178", "note": "Its form is of a sort that usually isn't the lowest at this charge."}, {"member": "cell 1, site 80", "note": "Its form leaves a lasting rearrangement of the film. Its form is of a sort that usually isn't the lowest at this charge.", "r²SCAN": -0.27}, {"member": "cell 2, site 103", "note": "Its form is of a sort that usually isn't the lowest at this charge.", "r²SCAN": -0.28}, {"member": "cell 2, site 114", "note": "Its form is of a sort that usually isn't the lowest at this charge.", "r²SCAN": -0.04}, {"member": "cell 2, site 148", "note": "Its form lies over another that a wider search found at its site. Its form is of a sort that usually isn't the lowest at this charge.", "r²SCAN": -0.2}, {"note": "Its form is of a sort that usually isn't the lowest at this charge.", "r²SCAN": -0.26}, {"member": "cell 2, site 154", "note": "Its form is of a sort that usually isn't the lowest at this charge.", "r²SCAN": -0.13}, {"member": "cell 3, site 104", "note": "Its form leaves a lasting rearrangement of the film. Its form is of a sort that usually isn't the lowest at this charge.", "r²SCAN": -0.04}, {"member": "cell 3, site 144", "note": "Its form leaves a lasting rearrangement of the film. Its form is of a sort that usually isn't the lowest at this charge.", "r²SCAN": -0.04}, {"member": "cell 3, site 148", "note": "Its form is of a sort that usually isn't the lowest at this charge."}, {"member": "cell 3, site 165", "note": "Its form is of a sort that usually isn't the lowest at this charge.", "r²SCAN": -0.21}, {"member": "cell 4, site 104", "note": "Its form is of a sort that usually isn't the lowest at this charge."}, {"member": "cell 4, site 168", "note": "Its form leaves a lasting rearrangement of the film. Its form is of a sort that usually isn't the lowest at this charge.", "r²SCAN": 0.13}, {"member": "cell 4, site 179", "note": "Its form leaves a lasting rearrangement of the film. Its form is of a sort that usually isn't the lowest at this charge.", "r²SCAN": -0.23}, {"member": "cell 4, site 93", "note": "Its form is of a sort that usually isn't the lowest at this charge.", "r²SCAN": -0.21}, {"member": "cell 5, site 112", "note": "Its form leaves a lasting rearrangement of the film. Its form is of a sort that usually isn't the lowest at this charge.", "r²SCAN": -0.2}, {"member": "cell 5, site 116", "note": "Its form is of a sort that usually isn't the lowest at this charge.", "r²SCAN": 0.01}, {"member": "cell 5, site 136", "note": "Its form is of a sort that usually isn't the lowest at this charge.", "r²SCAN": -0.06}, {"member": "cell 5, site 165", "note": "Its form leaves a lasting rearrangement of the film. Its form is of a sort that usually isn't the lowest at this charge.", "r²SCAN": -0.19}, {"member": "cell 6, site 102", "note": "Its form is of a sort that usually isn't the lowest at this charge.", "r²SCAN": -0.4}, {"member": "cell 6, site 112", "note": "Its form leaves a lasting rearrangement of the film. Its form is of a sort that usually isn't the lowest at this charge.", "r²SCAN": -0.11}, {"member": "cell 6, site 126", "note": "Its form is of a sort that usually isn't the lowest at this charge.", "r²SCAN": -0.09}, {"member": "cell 6, site 144", "note": "Its form is of a sort that usually isn't the lowest at this charge.", "r²SCAN": -0.24}, {"member": "cell 7, site 131", "note": "Its form is of a sort that usually isn't the lowest at this charge.", "r²SCAN": -0.33}, {"member": "cell 7, site 166", "note": "Its form is of a sort that usually isn't the lowest at this charge.", "r²SCAN": -0.23}, {"member": "cell 7, site 179", "note": "Its form leaves a lasting rearrangement of the film. Its form is of a sort that usually isn't the lowest at this charge.", "r²SCAN": 0.02}, {"member": "cell 7, site 75", "note": "Its form is of a sort that usually isn't the lowest at this charge.", "r²SCAN": -0.49}, {"member": "cell 8, site 121", "note": "Its form is of a sort that usually isn't the lowest at this charge.", "r²SCAN": -0.2}, {"member": "cell 8, site 129", "note": "Its form is of a sort that usually isn't the lowest at this charge.", "r²SCAN": -0.06}, {"member": "cell 8, site 156", "note": "Its form is of a sort that usually isn't the lowest at this charge.", "r²SCAN": -0.07}, {"member": "cell 8, site 83", "note": "Its form is of a sort that usually isn't the lowest at this charge.", "r²SCAN": -0.28}]}, {"quantity": "the change from the perfect film in the number of the cell's O with an initial-state shift of over +0.8 eV at charge −1", "methods_and_checks": ["Plane-wave PAW DFT in VASP 6.6.1, with the potentials In_d, Ga_d_GW, Zn, O and H, at 450 eV, in a periodic amorphous cell of about 72 metal atoms, made self-consistent at the one k-point (¼, ¼, ¼). Each run begins with a rough one in PBEsol, which in a charged cell gives a BRMIX warning, as it starts from neutral atoms. Every run is a single point at a structure that r²SCAN relaxed in our DFT code, in a cell that a learned potential had quenched. A defect's structure is a minimum from a search about one site. It needn't be the lowest there, nor its charge the stable one. The cell has one defect for about 100 O, and a uniform background cancels any charge. Its O are matched to the perfect film's by the least movement, which also names any vacant site, and a distance from the defect is from the nearest of that site and its H. r²SCAN and LAK are meta-GGAs, and HSE06 is a screened hybrid. A shift is a core electron's binding energy, as XPS sees it, less its element's mean in the perfect cell. An initial-state shift has no hole, and is that of the depth of r²SCAN's 1s level, for the metals too. A shift with the hole comes from the cost in total energy of taking an electron from one atom's O 1s, In 3d, Ga 2p or Zn 2p shell and out of the cell, while the valence electrons relax, without spin, and the atoms and the other core electrons are held. That cost less the 1s level's depth is set against its mean over eight O, or two atoms of that metal, drawn at random from the perfect cell, and the difference is added to the initial-state shift. A defect's cell is aligned with the perfect one on the levels of the half of the atoms that lie furthest from the defect. The atoms described are any hydroxyl's O, the nearest metal to any H on metal and, where electrons are trapped, the nearby metal or pair of metals whose spheres gain most s electrons in r²SCAN. Beside an H, those must also match the metals that hold the electrons in our DFT code. If that leaves no O or no metal, the most changed one is added, which is that within 4 Å whose 1s level the defect moves most, up or down. In, Ga and Zn count as bonded to O within 2.65, 2.35 and 2.5 Å, and to H within 2.45, 2.2 and 2.25, and H to O within 1.3. An initial-state shift can have the wrong sign beside a defect: in our first 450 or so defects, r²SCAN's hole added 0.4 to 1.0 eV at a hydroxyl, and took 0.3 to 1.0 eV from a metal with trapped electrons, 0.2 ± 0.1 from a hydride's metal and 0.1 ± 0.2 from an O beside a vacancy. Beside a charged defect that was alone, with no free carriers, the shifts would be roughly 0.2 eV higher for each positive charge and lower for each negative one, which can be 100% of them, and that isn't added. The few drawn atoms leave the zero of the shifts with a hole unsure by about 0.04 eV, or 8% of a shift of 0.5 eV. In five defects' cells, a cutoff of 600 eV or four k-points moved r²SCAN's shifts by at most 0.01 eV, or 2% of their mean size. Between gases, such shifts were within about 5% of those of PySCF with all electrons, though each metal had only two or three gases. No larger cell was tried, and no second code has repeated a film. Against hydroxyls' measured O 1s shifts in eight crystalline hydroxides and oxyhydroxides, r²SCAN's were 14% (0.16 eV) off on average, mostly too small, which passes our bar of 25%. LAK's and HSE06's were 12% off. In amorphous InGaZnO₄, ZnGa₂O₄ and ZnAl₂O₄, seven separations of O 1s from a metal's line, less the same in that metal's own oxide, were 92% (0.23 eV) off in r²SCAN, which misses that bar, though the sources themselves scatter by 0.1 to 0.3 eV. The shifts of metal–metal bonds in GaSe and InSe had the right sign and were 33% too small, but are too few for a test. No shift at a vacancy or a hydride was checked."], "members": [{"member": "cell 1, site 107", "note": "Its form is of a sort that usually isn't the lowest at this charge. Its form relaxes to another structure in HSE06.", "r²SCAN": 0.0}, {"member": "cell 1, site 108", "note": "Its form is of a sort that usually isn't the lowest at this charge.", "r²SCAN": 0.0}, {"member": "cell 1, site 178", "note": "Its form is of a sort that usually isn't the lowest at this charge.", "r²SCAN": 0.0}, {"member": "cell 1, site 80", "note": "Its form leaves a lasting rearrangement of the film. Its form is of a sort that usually isn't the lowest at this charge.", "r²SCAN": 0.0}, {"member": "cell 2, site 103", "note": "Its form is of a sort that usually isn't the lowest at this charge.", "r²SCAN": -1.0}, {"member": "cell 2, site 114", "note": "Its form is of a sort that usually isn't the lowest at this charge.", "r²SCAN": -2.0}, {"member": "cell 2, site 148", "note": "Its form lies over another that a wider search found at its site. Its form is of a sort that usually isn't the lowest at this charge.", "r²SCAN": -1.0}, {"note": "Its form is of a sort that usually isn't the lowest at this charge.", "r²SCAN": -2.0}, {"member": "cell 2, site 154", "note": "Its form is of a sort that usually isn't the lowest at this charge.", "r²SCAN": -1.0}, {"member": "cell 3, site 104", "note": "Its form leaves a lasting rearrangement of the film. Its form is of a sort that usually isn't the lowest at this charge.", "r²SCAN": 0.0}, {"member": "cell 3, site 144", "note": "Its form leaves a lasting rearrangement of the film. Its form is of a sort that usually isn't the lowest at this charge.", "r²SCAN": 0.0}, {"member": "cell 3, site 148", "note": "Its form is of a sort that usually isn't the lowest at this charge.", "r²SCAN": 0.0}, {"member": "cell 3, site 165", "note": "Its form is of a sort that usually isn't the lowest at this charge.", "r²SCAN": 0.0}, {"member": "cell 4, site 104", "note": "Its form is of a sort that usually isn't the lowest at this charge.", "r²SCAN": -2.0}, {"member": "cell 4, site 168", "note": "Its form leaves a lasting rearrangement of the film. Its form is of a sort that usually isn't the lowest at this charge.", "r²SCAN": 0.0}, {"member": "cell 4, site 179", "note": "Its form leaves a lasting rearrangement of the film. Its form is of a sort that usually isn't the lowest at this charge.", "r²SCAN": -1.0}, {"member": "cell 4, site 93", "note": "Its form is of a sort that usually isn't the lowest at this charge.", "r²SCAN": 0.0}, {"member": "cell 5, site 112", "note": "Its form leaves a lasting rearrangement of the film. Its form is of a sort that usually isn't the lowest at this charge.", "r²SCAN": 0.0}, {"member": "cell 5, site 116", "note": "Its form is of a sort that usually isn't the lowest at this charge.", "r²SCAN": 0.0}, {"member": "cell 5, site 136", "note": "Its form is of a sort that usually isn't the lowest at this charge.", "r²SCAN": -1.0}, {"member": "cell 5, site 165", "note": "Its form leaves a lasting rearrangement of the film. Its form is of a sort that usually isn't the lowest at this charge.", "r²SCAN": 0.0}, {"member": "cell 6, site 102", "note": "Its form is of a sort that usually isn't the lowest at this charge.", "r²SCAN": 1.0}, {"member": "cell 6, site 112", "note": "Its form leaves a lasting rearrangement of the film. Its form is of a sort that usually isn't the lowest at this charge.", "r²SCAN": 4.0}, {"member": "cell 6, site 126", "note": "Its form is of a sort that usually isn't the lowest at this charge.", "r²SCAN": 0.0}, {"member": "cell 6, site 144", "note": "Its form is of a sort that usually isn't the lowest at this charge.", "r²SCAN": 0.0}, {"member": "cell 7, site 131", "note": "Its form is of a sort that usually isn't the lowest at this charge.", "r²SCAN": 1.0}, {"member": "cell 7, site 166", "note": "Its form is of a sort that usually isn't the lowest at this charge.", "r²SCAN": 0.0}, {"member": "cell 7, site 179", "note": "Its form leaves a lasting rearrangement of the film. Its form is of a sort that usually isn't the lowest at this charge.", "r²SCAN": 0.0}, {"member": "cell 7, site 75", "note": "Its form is of a sort that usually isn't the lowest at this charge.", "r²SCAN": -1.0}, {"member": "cell 8, site 121", "note": "Its form is of a sort that usually isn't the lowest at this charge.", "r²SCAN": 1.0}, {"member": "cell 8, site 129", "note": "Its form is of a sort that usually isn't the lowest at this charge.", "r²SCAN": 0.0}, {"member": "cell 8, site 156", "note": "Its form is of a sort that usually isn't the lowest at this charge.", "r²SCAN": 0.0}, {"member": "cell 8, site 83", "note": "Its form is of a sort that usually isn't the lowest at this charge.", "r²SCAN": 0.0}]}, {"quantity": "the change from the perfect film in the mean initial-state shift of the O other than a hydroxyl's within 4 Å of the defect at charge −1 (with two electrons trapped on metals), in eV", "methods_and_checks": ["Plane-wave PAW DFT in VASP 6.6.1, with the potentials In_d, Ga_d_GW, Zn, O and H, at 450 eV, in a periodic amorphous cell of about 72 metal atoms, made self-consistent at the one k-point (¼, ¼, ¼). Each run begins with a rough one in PBEsol, which in a charged cell gives a BRMIX warning, as it starts from neutral atoms. Every run is a single point at a structure that r²SCAN relaxed in our DFT code, in a cell that a learned potential had quenched. A defect's structure is a minimum from a search about one site. It needn't be the lowest there, nor its charge the stable one. The cell has one defect for about 100 O, and a uniform background cancels any charge. Its O are matched to the perfect film's by the least movement, which also names any vacant site, and a distance from the defect is from the nearest of that site and its H. r²SCAN and LAK are meta-GGAs, and HSE06 is a screened hybrid. A shift is a core electron's binding energy, as XPS sees it, less its element's mean in the perfect cell. An initial-state shift has no hole, and is that of the depth of r²SCAN's 1s level, for the metals too. A shift with the hole comes from the cost in total energy of taking an electron from one atom's O 1s, In 3d, Ga 2p or Zn 2p shell and out of the cell, while the valence electrons relax, without spin, and the atoms and the other core electrons are held. That cost less the 1s level's depth is set against its mean over eight O, or two atoms of that metal, drawn at random from the perfect cell, and the difference is added to the initial-state shift. A defect's cell is aligned with the perfect one on the levels of the half of the atoms that lie furthest from the defect. The atoms described are any hydroxyl's O, the nearest metal to any H on metal and, where electrons are trapped, the nearby metal or pair of metals whose spheres gain most s electrons in r²SCAN. Beside an H, those must also match the metals that hold the electrons in our DFT code. If that leaves no O or no metal, the most changed one is added, which is that within 4 Å whose 1s level the defect moves most, up or down. In, Ga and Zn count as bonded to O within 2.65, 2.35 and 2.5 Å, and to H within 2.45, 2.2 and 2.25, and H to O within 1.3. An initial-state shift can have the wrong sign beside a defect: in our first 450 or so defects, r²SCAN's hole added 0.4 to 1.0 eV at a hydroxyl, and took 0.3 to 1.0 eV from a metal with trapped electrons, 0.2 ± 0.1 from a hydride's metal and 0.1 ± 0.2 from an O beside a vacancy. Beside a charged defect that was alone, with no free carriers, the shifts would be roughly 0.2 eV higher for each positive charge and lower for each negative one, which can be 100% of them, and that isn't added. The few drawn atoms leave the zero of the shifts with a hole unsure by about 0.04 eV, or 8% of a shift of 0.5 eV. In five defects' cells, a cutoff of 600 eV or four k-points moved r²SCAN's shifts by at most 0.01 eV, or 2% of their mean size. Between gases, such shifts were within about 5% of those of PySCF with all electrons, though each metal had only two or three gases. No larger cell was tried, and no second code has repeated a film. Against hydroxyls' measured O 1s shifts in eight crystalline hydroxides and oxyhydroxides, r²SCAN's were 14% (0.16 eV) off on average, mostly too small, which passes our bar of 25%. LAK's and HSE06's were 12% off. In amorphous InGaZnO₄, ZnGa₂O₄ and ZnAl₂O₄, seven separations of O 1s from a metal's line, less the same in that metal's own oxide, were 92% (0.23 eV) off in r²SCAN, which misses that bar, though the sources themselves scatter by 0.1 to 0.3 eV. The shifts of metal–metal bonds in GaSe and InSe had the right sign and were 33% too small, but are too few for a test. No shift at a vacancy or a hydride was checked."], "members": [{"member": "cell 1, site 107", "note": "Its form is of a sort that in HSE06 is almost never as stable as charge +1, except in Ga-rich films with no In.", "r²SCAN": -0.24}, {"member": "cell 1, site 108", "note": "Its form is of a sort that in HSE06 is almost never as stable as charge +1, except in Ga-rich films with no In.", "r²SCAN": 0.03}, {"member": "cell 1, site 178", "note": "Its form is of a sort that in HSE06 is almost never as stable as charge +1, except in Ga-rich films with no In.", "r²SCAN": -0.05}, {"member": "cell 1, site 80", "note": "Its form is of a sort that in HSE06 is almost never as stable as charge +1, except in Ga-rich films with no In.", "r²SCAN": -0.06}, {"member": "cell 2, site 103", "note": "Its form leaves a lasting rearrangement of the film. Its form is of a sort that in HSE06 is almost never as stable as charge +1, except in Ga-rich films with no In.", "r²SCAN": 0.05}, {"member": "cell 2, site 114", "note": "Its form leaves a lasting rearrangement of the film. Its form is of a sort that in HSE06 is almost never as stable as charge +1, except in Ga-rich films with no In.", "r²SCAN": -0.22}, {"member": "cell 2, site 148", "note": "Its form leaves a lasting rearrangement of the film. Its form is of a sort that in HSE06 is almost never as stable as charge +1, except in Ga-rich films with no In.", "r²SCAN": -0.16}, {"member": "cell 2, site 154", "note": "Its form leaves a lasting rearrangement of the film. Its form is of a sort that in HSE06 is almost never as stable as charge +1, except in Ga-rich films with no In.", "r²SCAN": 0.01}, {"member": "cell 3, site 104", "note": "Its form leaves a lasting rearrangement of the film. Its form is of a sort that in HSE06 is almost never as stable as charge +1, except in Ga-rich films with no In.", "r²SCAN": -0.32}, {"member": "cell 3, site 144", "note": "Its form leaves a lasting rearrangement of the film. Its form is of a sort that in HSE06 is almost never as stable as charge +1, except in Ga-rich films with no In.", "r²SCAN": -0.05}, {"member": "cell 3, site 148", "note": "Its form leaves a lasting rearrangement of the film. Its form is of a sort that in HSE06 is almost never as stable as charge +1, except in Ga-rich films with no In.", "r²SCAN": -0.1}, {"member": "cell 3, site 165", "note": "Its form leaves a lasting rearrangement of the film. Its form is of a sort that in HSE06 is almost never as stable as charge +1, except in Ga-rich films with no In.", "r²SCAN": 0.04}, {"member": "cell 4, site 104", "note": "Its form leaves a lasting rearrangement of the film. Its form lies over another that a wider search found at its site. Its form is of a sort that in HSE06 is almost never as stable as charge +1, except in Ga-rich films with no In.", "r²SCAN": -0.22}, {"note": "Its form leaves a lasting rearrangement of the film. Its form is of a sort that in HSE06 is almost never as stable as charge +1, except in Ga-rich films with no In.", "r²SCAN": -0.19}, {"member": "cell 4, site 168", "note": "Its form leaves a lasting rearrangement of the film. Its form lies over another that a wider search found at its site. Its form is of a sort that in HSE06 is almost never as stable as charge +1, except in Ga-rich films with no In.", "r²SCAN": -0.16}, {"member": "cell 4, site 168, from a search of the whole cell", "note": "Its form is of a sort that in HSE06 is almost never as stable as charge +1, except in Ga-rich films with no In.", "r²SCAN": -0.01}, {"member": "cell 4, site 179", "note": "Its form lies over another that a wider search found at its site. Its form is of a sort that in HSE06 is almost never as stable as charge +1, except in Ga-rich films with no In.", "r²SCAN": -0.27}, {"member": "cell 4, site 93", "note": "Its form is of a sort that in HSE06 is almost never as stable as charge +1, except in Ga-rich films with no In.", "r²SCAN": -0.06}, {"member": "cell 5, site 112", "note": "Its form leaves a lasting rearrangement of the film. Its form is of a sort that in HSE06 is almost never as stable as charge +1, except in Ga-rich films with no In.", "r²SCAN": -0.13}, {"member": "cell 5, site 116", "note": "Its form leaves a lasting rearrangement of the film. Its form is of a sort that in HSE06 is almost never as stable as charge +1, except in Ga-rich films with no In."}, {"member": "cell 5, site 136", "note": "Its form leaves a lasting rearrangement of the film. Its form lies over another that a wider search found at its site. Its form is of a sort that in HSE06 is almost never as stable as charge +1, except in Ga-rich films with no In."}, {"member": "cell 5, site 165", "note": "Its form leaves a lasting rearrangement of the film. Its form is of a sort that in HSE06 is almost never as stable as charge +1, except in Ga-rich films with no In.", "r²SCAN": 0.02}, {"member": "cell 6, site 102", "note": "Its form is shallow in r²SCAN, and may ionise in a larger cell. Its form lies over another that a wider search found at its site. Its form is of a sort that in HSE06 is almost never as stable as charge +1, except in Ga-rich films with no In.", "r²SCAN": -0.22}, {"member": "cell 6, site 112", "note": "Its form leaves a lasting rearrangement of the film. Its form lies over another that a wider search found at its site. Its form is of a sort that in HSE06 is almost never as stable as charge +1, except in Ga-rich films with no In.", "r²SCAN": -0.01}, {"member": "cell 6, site 126", "note": "Its form leaves a lasting rearrangement of the film. Its form is of a sort that in HSE06 is almost never as stable as charge +1, except in Ga-rich films with no In.", "r²SCAN": -0.01}, {"member": "cell 6, site 144", "note": "Its form is of a sort that in HSE06 is almost never as stable as charge +1, except in Ga-rich films with no In.", "r²SCAN": -0.11}, {"member": "cell 7, site 131", "note": "Its form leaves a lasting rearrangement of the film. Its form is of a sort that in HSE06 is almost never as stable as charge +1, except in Ga-rich films with no In.", "r²SCAN": -0.13}, {"member": "cell 7, site 166", "note": "Its form is of a sort that in HSE06 is almost never as stable as charge +1, except in Ga-rich films with no In.", "r²SCAN": -0.24}, {"member": "cell 7, site 179", "note": "Its form leaves a lasting rearrangement of the film. Its form is of a sort that in HSE06 is almost never as stable as charge +1, except in Ga-rich films with no In.", "r²SCAN": -0.01}, {"member": "cell 7, site 75", "note": "Its form leaves a lasting rearrangement of the film. Its form is of a sort that in HSE06 is almost never as stable as charge +1, except in Ga-rich films with no In.", "r²SCAN": 0.04}, {"member": "cell 8, site 121", "note": "Its form lies over another that a wider search found at its site. Its form is of a sort that in HSE06 is almost never as stable as charge +1, except in Ga-rich films with no In.", "r²SCAN": 0.04}, {"member": "cell 8, site 129", "note": "Its form lies over another that a wider search found at its site. Its form is of a sort that in HSE06 is almost never as stable as charge +1, except in Ga-rich films with no In.", "r²SCAN": -0.03}, {"member": "cell 8, site 156", "note": "Its form is of a sort that in HSE06 is almost never as stable as charge +1, except in Ga-rich films with no In.", "r²SCAN": -0.01}, {"member": "cell 8, site 83", "note": "Its form leaves a lasting rearrangement of the film. Its form is of a sort that in HSE06 is almost never as stable as charge +1, except in Ga-rich films with no In.", "r²SCAN": -0.09}]}, {"quantity": "the change from the perfect film in the number of the cell's O other than a hydroxyl's with an initial-state shift of over +0.8 eV at charge −1 (with two electrons trapped on metals)", "methods_and_checks": ["Plane-wave PAW DFT in VASP 6.6.1, with the potentials In_d, Ga_d_GW, Zn, O and H, at 450 eV, in a periodic amorphous cell of about 72 metal atoms, made self-consistent at the one k-point (¼, ¼, ¼). Each run begins with a rough one in PBEsol, which in a charged cell gives a BRMIX warning, as it starts from neutral atoms. Every run is a single point at a structure that r²SCAN relaxed in our DFT code, in a cell that a learned potential had quenched. A defect's structure is a minimum from a search about one site. It needn't be the lowest there, nor its charge the stable one. The cell has one defect for about 100 O, and a uniform background cancels any charge. Its O are matched to the perfect film's by the least movement, which also names any vacant site, and a distance from the defect is from the nearest of that site and its H. r²SCAN and LAK are meta-GGAs, and HSE06 is a screened hybrid. A shift is a core electron's binding energy, as XPS sees it, less its element's mean in the perfect cell. An initial-state shift has no hole, and is that of the depth of r²SCAN's 1s level, for the metals too. A shift with the hole comes from the cost in total energy of taking an electron from one atom's O 1s, In 3d, Ga 2p or Zn 2p shell and out of the cell, while the valence electrons relax, without spin, and the atoms and the other core electrons are held. That cost less the 1s level's depth is set against its mean over eight O, or two atoms of that metal, drawn at random from the perfect cell, and the difference is added to the initial-state shift. A defect's cell is aligned with the perfect one on the levels of the half of the atoms that lie furthest from the defect. The atoms described are any hydroxyl's O, the nearest metal to any H on metal and, where electrons are trapped, the nearby metal or pair of metals whose spheres gain most s electrons in r²SCAN. Beside an H, those must also match the metals that hold the electrons in our DFT code. If that leaves no O or no metal, the most changed one is added, which is that within 4 Å whose 1s level the defect moves most, up or down. In, Ga and Zn count as bonded to O within 2.65, 2.35 and 2.5 Å, and to H within 2.45, 2.2 and 2.25, and H to O within 1.3. An initial-state shift can have the wrong sign beside a defect: in our first 450 or so defects, r²SCAN's hole added 0.4 to 1.0 eV at a hydroxyl, and took 0.3 to 1.0 eV from a metal with trapped electrons, 0.2 ± 0.1 from a hydride's metal and 0.1 ± 0.2 from an O beside a vacancy. Beside a charged defect that was alone, with no free carriers, the shifts would be roughly 0.2 eV higher for each positive charge and lower for each negative one, which can be 100% of them, and that isn't added. The few drawn atoms leave the zero of the shifts with a hole unsure by about 0.04 eV, or 8% of a shift of 0.5 eV. In five defects' cells, a cutoff of 600 eV or four k-points moved r²SCAN's shifts by at most 0.01 eV, or 2% of their mean size. Between gases, such shifts were within about 5% of those of PySCF with all electrons, though each metal had only two or three gases. No larger cell was tried, and no second code has repeated a film. Against hydroxyls' measured O 1s shifts in eight crystalline hydroxides and oxyhydroxides, r²SCAN's were 14% (0.16 eV) off on average, mostly too small, which passes our bar of 25%. LAK's and HSE06's were 12% off. In amorphous InGaZnO₄, ZnGa₂O₄ and ZnAl₂O₄, seven separations of O 1s from a metal's line, less the same in that metal's own oxide, were 92% (0.23 eV) off in r²SCAN, which misses that bar, though the sources themselves scatter by 0.1 to 0.3 eV. The shifts of metal–metal bonds in GaSe and InSe had the right sign and were 33% too small, but are too few for a test. No shift at a vacancy or a hydride was checked."], "members": [{"member": "cell 1, site 107", "note": "Its form is of a sort that in HSE06 is almost never as stable as charge +1, except in Ga-rich films with no In.", "r²SCAN": 1.0}, {"member": "cell 1, site 108", "note": "Its form is of a sort that in HSE06 is almost never as stable as charge +1, except in Ga-rich films with no In.", "r²SCAN": 1.0}, {"member": "cell 1, site 178", "note": "Its form is of a sort that in HSE06 is almost never as stable as charge +1, except in Ga-rich films with no In.", "r²SCAN": 0.0}, {"member": "cell 1, site 80", "note": "Its form is of a sort that in HSE06 is almost never as stable as charge +1, except in Ga-rich films with no In.", "r²SCAN": 1.0}, {"member": "cell 2, site 103", "note": "Its form leaves a lasting rearrangement of the film. Its form is of a sort that in HSE06 is almost never as stable as charge +1, except in Ga-rich films with no In.", "r²SCAN": -1.0}, {"member": "cell 2, site 114", "note": "Its form leaves a lasting rearrangement of the film. Its form is of a sort that in HSE06 is almost never as stable as charge +1, except in Ga-rich films with no In.", "r²SCAN": -1.0}, {"member": "cell 2, site 148", "note": "Its form leaves a lasting rearrangement of the film. Its form is of a sort that in HSE06 is almost never as stable as charge +1, except in Ga-rich films with no In.", "r²SCAN": -2.0}, {"member": "cell 2, site 154", "note": "Its form leaves a lasting rearrangement of the film. Its form is of a sort that in HSE06 is almost never as stable as charge +1, except in Ga-rich films with no In.", "r²SCAN": -1.0}, {"member": "cell 3, site 104", "note": "Its form leaves a lasting rearrangement of the film. Its form is of a sort that in HSE06 is almost never as stable as charge +1, except in Ga-rich films with no In.", "r²SCAN": -1.0}, {"member": "cell 3, site 144", "note": "Its form leaves a lasting rearrangement of the film. Its form is of a sort that in HSE06 is almost never as stable as charge +1, except in Ga-rich films with no In.", "r²SCAN": -1.0}, {"member": "cell 3, site 148", "note": "Its form leaves a lasting rearrangement of the film. Its form is of a sort that in HSE06 is almost never as stable as charge +1, except in Ga-rich films with no In.", "r²SCAN": 0.0}, {"member": "cell 3, site 165", "note": "Its form leaves a lasting rearrangement of the film. Its form is of a sort that in HSE06 is almost never as stable as charge +1, except in Ga-rich films with no In.", "r²SCAN": -1.0}, {"member": "cell 4, site 104", "note": "Its form leaves a lasting rearrangement of the film. Its form lies over another that a wider search found at its site. Its form is of a sort that in HSE06 is almost never as stable as charge +1, except in Ga-rich films with no In.", "r²SCAN": -1.0}, {"note": "Its form leaves a lasting rearrangement of the film. Its form is of a sort that in HSE06 is almost never as stable as charge +1, except in Ga-rich films with no In.", "r²SCAN": -1.0}, {"member": "cell 4, site 168", "note": "Its form leaves a lasting rearrangement of the film. Its form lies over another that a wider search found at its site. Its form is of a sort that in HSE06 is almost never as stable as charge +1, except in Ga-rich films with no In.", "r²SCAN": -1.0}, {"member": "cell 4, site 168, from a search of the whole cell", "note": "Its form is of a sort that in HSE06 is almost never as stable as charge +1, except in Ga-rich films with no In.", "r²SCAN": 0.0}, {"member": "cell 4, site 179", "note": "Its form lies over another that a wider search found at its site. Its form is of a sort that in HSE06 is almost never as stable as charge +1, except in Ga-rich films with no In.", "r²SCAN": -1.0}, {"member": "cell 4, site 93", "note": "Its form is of a sort that in HSE06 is almost never as stable as charge +1, except in Ga-rich films with no In.", "r²SCAN": 0.0}, {"member": "cell 5, site 112", "note": "Its form leaves a lasting rearrangement of the film. Its form is of a sort that in HSE06 is almost never as stable as charge +1, except in Ga-rich films with no In.", "r²SCAN": 2.0}, {"member": "cell 5, site 116", "note": "Its form leaves a lasting rearrangement of the film. Its form is of a sort that in HSE06 is almost never as stable as charge +1, except in Ga-rich films with no In.", "r²SCAN": -1.0}, {"member": "cell 5, site 136", "note": "Its form leaves a lasting rearrangement of the film. Its form lies over another that a wider search found at its site. Its form is of a sort that in HSE06 is almost never as stable as charge +1, except in Ga-rich films with no In.", "r²SCAN": -1.0}, {"member": "cell 5, site 165", "note": "Its form leaves a lasting rearrangement of the film. Its form is of a sort that in HSE06 is almost never as stable as charge +1, except in Ga-rich films with no In.", "r²SCAN": 0.0}, {"member": "cell 6, site 102", "note": "Its form is shallow in r²SCAN, and may ionise in a larger cell. Its form lies over another that a wider search found at its site. Its form is of a sort that in HSE06 is almost never as stable as charge +1, except in Ga-rich films with no In.", "r²SCAN": 0.0}, {"member": "cell 6, site 112", "note": "Its form leaves a lasting rearrangement of the film. Its form lies over another that a wider search found at its site. Its form is of a sort that in HSE06 is almost never as stable as charge +1, except in Ga-rich films with no In.", "r²SCAN": 7.0}, {"member": "cell 6, site 126", "note": "Its form leaves a lasting rearrangement of the film. Its form is of a sort that in HSE06 is almost never as stable as charge +1, except in Ga-rich films with no In.", "r²SCAN": -1.0}, {"member": "cell 6, site 144", "note": "Its form is of a sort that in HSE06 is almost never as stable as charge +1, except in Ga-rich films with no In.", "r²SCAN": 0.0}, {"member": "cell 7, site 131", "note": "Its form leaves a lasting rearrangement of the film. Its form is of a sort that in HSE06 is almost never as stable as charge +1, except in Ga-rich films with no In.", "r²SCAN": 1.0}, {"member": "cell 7, site 166", "note": "Its form is of a sort that in HSE06 is almost never as stable as charge +1, except in Ga-rich films with no In.", "r²SCAN": 1.0}, {"member": "cell 7, site 179", "note": "Its form leaves a lasting rearrangement of the film. Its form is of a sort that in HSE06 is almost never as stable as charge +1, except in Ga-rich films with no In.", "r²SCAN": 0.0}, {"member": "cell 7, site 75", "note": "Its form leaves a lasting rearrangement of the film. Its form is of a sort that in HSE06 is almost never as stable as charge +1, except in Ga-rich films with no In.", "r²SCAN": -2.0}, {"member": "cell 8, site 121", "note": "Its form lies over another that a wider search found at its site. Its form is of a sort that in HSE06 is almost never as stable as charge +1, except in Ga-rich films with no In.", "r²SCAN": 0.0}, {"member": "cell 8, site 129", "note": "Its form lies over another that a wider search found at its site. Its form is of a sort that in HSE06 is almost never as stable as charge +1, except in Ga-rich films with no In.", "r²SCAN": 0.0}, {"member": "cell 8, site 156", "note": "Its form is of a sort that in HSE06 is almost never as stable as charge +1, except in Ga-rich films with no In.", "r²SCAN": 0.0}, {"member": "cell 8, site 83", "note": "Its form leaves a lasting rearrangement of the film. Its form is of a sort that in HSE06 is almost never as stable as charge +1, except in Ga-rich films with no In.", "r²SCAN": 0.0}]}, {"quantity": "the change from the perfect film in the mean initial-state shift of the O other than a hydroxyl's within 4 Å of the defect at charge +1, in eV", "methods_and_checks": ["Plane-wave PAW DFT in VASP 6.6.1, with the potentials In_d, Ga_d_GW, Zn, O and H, at 450 eV, in a periodic amorphous cell of about 72 metal atoms, made self-consistent at the one k-point (¼, ¼, ¼). Each run begins with a rough one in PBEsol, which in a charged cell gives a BRMIX warning, as it starts from neutral atoms. Every run is a single point at a structure that r²SCAN relaxed in our DFT code, in a cell that a learned potential had quenched. A defect's structure is a minimum from a search about one site. It needn't be the lowest there, nor its charge the stable one. The cell has one defect for about 100 O, and a uniform background cancels any charge. Its O are matched to the perfect film's by the least movement, which also names any vacant site, and a distance from the defect is from the nearest of that site and its H. r²SCAN and LAK are meta-GGAs, and HSE06 is a screened hybrid. A shift is a core electron's binding energy, as XPS sees it, less its element's mean in the perfect cell. An initial-state shift has no hole, and is that of the depth of r²SCAN's 1s level, for the metals too. A shift with the hole comes from the cost in total energy of taking an electron from one atom's O 1s, In 3d, Ga 2p or Zn 2p shell and out of the cell, while the valence electrons relax, without spin, and the atoms and the other core electrons are held. That cost less the 1s level's depth is set against its mean over eight O, or two atoms of that metal, drawn at random from the perfect cell, and the difference is added to the initial-state shift. A defect's cell is aligned with the perfect one on the levels of the half of the atoms that lie furthest from the defect. The atoms described are any hydroxyl's O, the nearest metal to any H on metal and, where electrons are trapped, the nearby metal or pair of metals whose spheres gain most s electrons in r²SCAN. Beside an H, those must also match the metals that hold the electrons in our DFT code. If that leaves no O or no metal, the most changed one is added, which is that within 4 Å whose 1s level the defect moves most, up or down. In, Ga and Zn count as bonded to O within 2.65, 2.35 and 2.5 Å, and to H within 2.45, 2.2 and 2.25, and H to O within 1.3. An initial-state shift can have the wrong sign beside a defect: in our first 450 or so defects, r²SCAN's hole added 0.4 to 1.0 eV at a hydroxyl, and took 0.3 to 1.0 eV from a metal with trapped electrons, 0.2 ± 0.1 from a hydride's metal and 0.1 ± 0.2 from an O beside a vacancy. Beside a charged defect that was alone, with no free carriers, the shifts would be roughly 0.2 eV higher for each positive charge and lower for each negative one, which can be 100% of them, and that isn't added. The few drawn atoms leave the zero of the shifts with a hole unsure by about 0.04 eV, or 8% of a shift of 0.5 eV. In five defects' cells, a cutoff of 600 eV or four k-points moved r²SCAN's shifts by at most 0.01 eV, or 2% of their mean size. Between gases, such shifts were within about 5% of those of PySCF with all electrons, though each metal had only two or three gases. No larger cell was tried, and no second code has repeated a film. Against hydroxyls' measured O 1s shifts in eight crystalline hydroxides and oxyhydroxides, r²SCAN's were 14% (0.16 eV) off on average, mostly too small, which passes our bar of 25%. LAK's and HSE06's were 12% off. In amorphous InGaZnO₄, ZnGa₂O₄ and ZnAl₂O₄, seven separations of O 1s from a metal's line, less the same in that metal's own oxide, were 92% (0.23 eV) off in r²SCAN, which misses that bar, though the sources themselves scatter by 0.1 to 0.3 eV. The shifts of metal–metal bonds in GaSe and InSe had the right sign and were 33% too small, but are too few for a test. No shift at a vacancy or a hydride was checked."], "members": [{"member": "cell 1, site 107", "note": "Its form leaves a lasting rearrangement of the film.", "r²SCAN": 0.08}, {"member": "cell 1, site 108", "r²SCAN": 0.07}, {"member": "cell 1, site 178", "r²SCAN": 0.05}, {"member": "cell 1, site 80", "r²SCAN": 0.16}, {"member": "cell 2, site 103", "r²SCAN": 0.2}, {"member": "cell 2, site 114"}, {"member": "cell 2, site 148", "note": "Its form leaves a lasting rearrangement of the film.", "r²SCAN": 0.09}, {"member": "cell 2, site 154"}, {"member": "cell 3, site 104"}, {"member": "cell 3, site 144", "r²SCAN": 0.19}, {"member": "cell 3, site 148", "note": "Its form leaves a lasting rearrangement of the film.", "r²SCAN": -0.04}, {"member": "cell 3, site 165", "r²SCAN": 0.14}, {"member": "cell 4, site 104", "note": "Its form leaves a lasting rearrangement of the film."}, {"member": "cell 4, site 168", "note": "Its form leaves a lasting rearrangement of the film."}, {"member": "cell 4, site 179"}, {"member": "cell 4, site 93", "r²SCAN": 0.13}, {"member": "cell 5, site 112", "note": "Its form leaves a lasting rearrangement of the film.", "r²SCAN": 0.08}, {"member": "cell 5, site 116"}, {"member": "cell 5, site 136", "r²SCAN": 0.11}, {"member": "cell 5, site 165"}, {"member": "cell 6, site 102", "note": "Its form lies over another that a wider search found at its site.", "r²SCAN": 0.06}, {"member": "cell 6, site 112"}, {"member": "cell 6, site 126"}, {"member": "cell 7, site 131", "r²SCAN": 0.26}, {"member": "cell 7, site 166", "r²SCAN": 0.11}, {"member": "cell 7, site 179", "r²SCAN": 0.08}, {"member": "cell 7, site 75", "note": "Its form leaves a lasting rearrangement of the film.", "r²SCAN": 0.21}, {"member": "cell 8, site 121", "r²SCAN": 0.21}, {"member": "cell 8, site 129", "r²SCAN": 0.2}, {"member": "cell 8, site 156", "note": "Its form leaves a lasting rearrangement of the film. Its form lies over another that a wider search found at its site.", "r²SCAN": -0.01}, {"member": "cell 8, site 83", "r²SCAN": 0.28}]}, {"quantity": "the change from the perfect film in the number of the cell's O other than a hydroxyl's with an initial-state shift of over +0.8 eV at charge +1", "methods_and_checks": ["Plane-wave PAW DFT in VASP 6.6.1, with the potentials In_d, Ga_d_GW, Zn, O and H, at 450 eV, in a periodic amorphous cell of about 72 metal atoms, made self-consistent at the one k-point (¼, ¼, ¼). Each run begins with a rough one in PBEsol, which in a charged cell gives a BRMIX warning, as it starts from neutral atoms. Every run is a single point at a structure that r²SCAN relaxed in our DFT code, in a cell that a learned potential had quenched. A defect's structure is a minimum from a search about one site. It needn't be the lowest there, nor its charge the stable one. The cell has one defect for about 100 O, and a uniform background cancels any charge. Its O are matched to the perfect film's by the least movement, which also names any vacant site, and a distance from the defect is from the nearest of that site and its H. r²SCAN and LAK are meta-GGAs, and HSE06 is a screened hybrid. A shift is a core electron's binding energy, as XPS sees it, less its element's mean in the perfect cell. An initial-state shift has no hole, and is that of the depth of r²SCAN's 1s level, for the metals too. A shift with the hole comes from the cost in total energy of taking an electron from one atom's O 1s, In 3d, Ga 2p or Zn 2p shell and out of the cell, while the valence electrons relax, without spin, and the atoms and the other core electrons are held. That cost less the 1s level's depth is set against its mean over eight O, or two atoms of that metal, drawn at random from the perfect cell, and the difference is added to the initial-state shift. A defect's cell is aligned with the perfect one on the levels of the half of the atoms that lie furthest from the defect. The atoms described are any hydroxyl's O, the nearest metal to any H on metal and, where electrons are trapped, the nearby metal or pair of metals whose spheres gain most s electrons in r²SCAN. Beside an H, those must also match the metals that hold the electrons in our DFT code. If that leaves no O or no metal, the most changed one is added, which is that within 4 Å whose 1s level the defect moves most, up or down. In, Ga and Zn count as bonded to O within 2.65, 2.35 and 2.5 Å, and to H within 2.45, 2.2 and 2.25, and H to O within 1.3. An initial-state shift can have the wrong sign beside a defect: in our first 450 or so defects, r²SCAN's hole added 0.4 to 1.0 eV at a hydroxyl, and took 0.3 to 1.0 eV from a metal with trapped electrons, 0.2 ± 0.1 from a hydride's metal and 0.1 ± 0.2 from an O beside a vacancy. Beside a charged defect that was alone, with no free carriers, the shifts would be roughly 0.2 eV higher for each positive charge and lower for each negative one, which can be 100% of them, and that isn't added. The few drawn atoms leave the zero of the shifts with a hole unsure by about 0.04 eV, or 8% of a shift of 0.5 eV. In five defects' cells, a cutoff of 600 eV or four k-points moved r²SCAN's shifts by at most 0.01 eV, or 2% of their mean size. Between gases, such shifts were within about 5% of those of PySCF with all electrons, though each metal had only two or three gases. No larger cell was tried, and no second code has repeated a film. Against hydroxyls' measured O 1s shifts in eight crystalline hydroxides and oxyhydroxides, r²SCAN's were 14% (0.16 eV) off on average, mostly too small, which passes our bar of 25%. LAK's and HSE06's were 12% off. In amorphous InGaZnO₄, ZnGa₂O₄ and ZnAl₂O₄, seven separations of O 1s from a metal's line, less the same in that metal's own oxide, were 92% (0.23 eV) off in r²SCAN, which misses that bar, though the sources themselves scatter by 0.1 to 0.3 eV. The shifts of metal–metal bonds in GaSe and InSe had the right sign and were 33% too small, but are too few for a test. No shift at a vacancy or a hydride was checked."], "members": [{"member": "cell 1, site 107", "note": "Its form leaves a lasting rearrangement of the film.", "r²SCAN": 1.0}, {"member": "cell 1, site 108", "r²SCAN": 1.0}, {"member": "cell 1, site 178", "r²SCAN": 0.0}, {"member": "cell 1, site 80", "r²SCAN": 2.0}, {"member": "cell 2, site 103", "r²SCAN": -1.0}, {"member": "cell 2, site 114", "r²SCAN": 1.0}, {"member": "cell 2, site 148", "note": "Its form leaves a lasting rearrangement of the film.", "r²SCAN": 0.0}, {"member": "cell 2, site 154", "r²SCAN": 0.0}, {"member": "cell 3, site 104", "r²SCAN": 0.0}, {"member": "cell 3, site 144", "r²SCAN": 0.0}, {"member": "cell 3, site 148", "note": "Its form leaves a lasting rearrangement of the film.", "r²SCAN": 1.0}, {"member": "cell 3, site 165", "r²SCAN": 0.0}, {"member": "cell 4, site 104", "note": "Its form leaves a lasting rearrangement of the film.", "r²SCAN": -1.0}, {"member": "cell 4, site 168", "note": "Its form leaves a lasting rearrangement of the film.", "r²SCAN": 1.0}, {"member": "cell 4, site 179", "r²SCAN": 1.0}, {"member": "cell 4, site 93", "r²SCAN": 0.0}, {"member": "cell 5, site 112", "note": "Its form leaves a lasting rearrangement of the film.", "r²SCAN": 2.0}, {"member": "cell 5, site 116", "r²SCAN": 0.0}, {"member": "cell 5, site 136", "r²SCAN": 1.0}, {"member": "cell 5, site 165", "r²SCAN": 1.0}, {"member": "cell 6, site 102", "note": "Its form lies over another that a wider search found at its site.", "r²SCAN": 0.0}, {"member": "cell 6, site 112", "r²SCAN": 3.0}, {"member": "cell 6, site 126", "r²SCAN": 1.0}, {"member": "cell 7, site 131", "r²SCAN": 3.0}, {"member": "cell 7, site 166", "r²SCAN": 2.0}, {"member": "cell 7, site 179", "r²SCAN": 1.0}, {"member": "cell 7, site 75", "note": "Its form leaves a lasting rearrangement of the film.", "r²SCAN": 0.0}, {"member": "cell 8, site 121", "r²SCAN": 2.0}, {"member": "cell 8, site 129", "r²SCAN": 1.0}, {"member": "cell 8, site 156", "note": "Its form leaves a lasting rearrangement of the film. Its form lies over another that a wider search found at its site.", "r²SCAN": 0.0}, {"member": "cell 8, site 83", "r²SCAN": 1.0}]}, {"quantity": "the Ga 2p shift of the most changed metal within 4 Å at charge +1, with the hole, in eV", "methods_and_checks": ["Plane-wave PAW DFT in VASP 6.6.1, with the potentials In_d, Ga_d_GW, Zn, O and H, at 450 eV, in a periodic amorphous cell of about 72 metal atoms, made self-consistent at the one k-point (¼, ¼, ¼). Each run begins with a rough one in PBEsol, which in a charged cell gives a BRMIX warning, as it starts from neutral atoms. Every run is a single point at a structure that r²SCAN relaxed in our DFT code, in a cell that a learned potential had quenched. A defect's structure is a minimum from a search about one site. It needn't be the lowest there, nor its charge the stable one. The cell has one defect for about 100 O, and a uniform background cancels any charge. Its O are matched to the perfect film's by the least movement, which also names any vacant site, and a distance from the defect is from the nearest of that site and its H. r²SCAN and LAK are meta-GGAs, and HSE06 is a screened hybrid. A shift is a core electron's binding energy, as XPS sees it, less its element's mean in the perfect cell. An initial-state shift has no hole, and is that of the depth of r²SCAN's 1s level, for the metals too. A shift with the hole comes from the cost in total energy of taking an electron from one atom's O 1s, In 3d, Ga 2p or Zn 2p shell and out of the cell, while the valence electrons relax, without spin, and the atoms and the other core electrons are held. That cost less the 1s level's depth is set against its mean over eight O, or two atoms of that metal, drawn at random from the perfect cell, and the difference is added to the initial-state shift. A defect's cell is aligned with the perfect one on the levels of the half of the atoms that lie furthest from the defect. The atoms described are any hydroxyl's O, the nearest metal to any H on metal and, where electrons are trapped, the nearby metal or pair of metals whose spheres gain most s electrons in r²SCAN. Beside an H, those must also match the metals that hold the electrons in our DFT code. If that leaves no O or no metal, the most changed one is added, which is that within 4 Å whose 1s level the defect moves most, up or down. In, Ga and Zn count as bonded to O within 2.65, 2.35 and 2.5 Å, and to H within 2.45, 2.2 and 2.25, and H to O within 1.3. An initial-state shift can have the wrong sign beside a defect: in our first 450 or so defects, r²SCAN's hole added 0.4 to 1.0 eV at a hydroxyl, and took 0.3 to 1.0 eV from a metal with trapped electrons, 0.2 ± 0.1 from a hydride's metal and 0.1 ± 0.2 from an O beside a vacancy. Beside a charged defect that was alone, with no free carriers, the shifts would be roughly 0.2 eV higher for each positive charge and lower for each negative one, which can be 100% of them, and that isn't added. The few drawn atoms leave the zero of the shifts with a hole unsure by about 0.04 eV, or 8% of a shift of 0.5 eV. In five defects' cells, a cutoff of 600 eV or four k-points moved r²SCAN's shifts by at most 0.01 eV, or 2% of their mean size. Between gases, such shifts were within about 5% of those of PySCF with all electrons, though each metal had only two or three gases. No larger cell was tried, and no second code has repeated a film. Against hydroxyls' measured O 1s shifts in eight crystalline hydroxides and oxyhydroxides, r²SCAN's were 14% (0.16 eV) off on average, mostly too small, which passes our bar of 25%. LAK's and HSE06's were 12% off. In amorphous InGaZnO₄, ZnGa₂O₄ and ZnAl₂O₄, seven separations of O 1s from a metal's line, less the same in that metal's own oxide, were 92% (0.23 eV) off in r²SCAN, which misses that bar, though the sources themselves scatter by 0.1 to 0.3 eV. The shifts of metal–metal bonds in GaSe and InSe had the right sign and were 33% too small, but are too few for a test. No shift at a vacancy or a hydride was checked."], "members": [{"member": "cell 1, site 107, Ga 37 (6 O)", "note": "Its form leaves a lasting rearrangement of the film.", "r²SCAN": -0.46, "HSE06": -0.49}, {"member": "cell 1, site 108, Ga 67 (5 O)", "r²SCAN": 0.53, "LAK": 0.56, "HSE06": 0.53}, {"r²SCAN": 0.14, "LAK": 0.16, "HSE06": 0.13}, {"member": "cell 1, site 80, Ga 53 (5 O)", "r²SCAN": 0.37, "LAK": 0.42}, {"member": "cell 2, site 103, Ga 12 (4 O)", "r²SCAN": 0.51, "LAK": 0.51, "HSE06": 0.54}, {"member": "cell 2, site 114, Ga 15 (5 O)", "r²SCAN": 0.54, "LAK": 0.57, "HSE06": 0.58}, {"note": "Its form leaves a lasting rearrangement of the film.", "r²SCAN": 0.42, "LAK": 0.43, "HSE06": 0.44}, {"member": "cell 2, site 154, Ga 46 (5 O)", "r²SCAN": 0.37, "LAK": 0.38}, {"r²SCAN": 0.07, "LAK": 0.1, "HSE06": 0.08}, {"member": "cell 3, site 144, Ga 2 (4 O)", "r²SCAN": 0.2, "LAK": 0.21, "HSE06": 0.2}, {"note": "Its form leaves a lasting rearrangement of the film.", "r²SCAN": -0.16, "LAK": -0.13, "HSE06": -0.16}, {"member": "cell 3, site 165, Ga 6 (5 O)", "r²SCAN": 0.16, "LAK": 0.22}, {"note": "Its form leaves a lasting rearrangement of the film."}, {"member": "cell 4, site 168, Ga 42 (4 O)", "note": "Its form leaves a lasting rearrangement of the film.", "r²SCAN": 0.73, "LAK": 0.7, "HSE06": 0.77}, {"member": "cell 4, site 179, Ga 22 (4 O)", "r²SCAN": 0.55, "LAK": 0.53, "HSE06": 0.57}, {"member": "cell 4, site 93, Ga 45 (5 O)", "r²SCAN": 0.4, "LAK": 0.42, "HSE06": 0.42}, {"member": "cell 5, site 112, Ga 19 (4 O)", "note": "Its form leaves a lasting rearrangement of the film.", "r²SCAN": 0.49, "LAK": 0.46, "HSE06": 0.51}, {"member": "cell 5, site 116, Ga 15 (4 O)", "r²SCAN": 0.78, "LAK": 0.79, "HSE06": 0.81}, {"r²SCAN": 0.7, "LAK": 0.72, "HSE06": 0.72}, {"member": "cell 5, site 165, Ga 69 (6 O)", "r²SCAN": 0.34, "LAK": 0.41, "HSE06": 0.34}, {"member": "cell 6, site 102, Ga 5 (5 O)", "note": "Its form lies over another that a wider search found at its site.", "r²SCAN": 0.11, "HSE06": 0.13}, {"member": "cell 6, site 112, Ga 8 (4 O)", "r²SCAN": 0.4, "HSE06": 0.44}, {"member": "cell 6, site 126, Ga 45 (5 O)", "r²SCAN": 0.4, "LAK": 0.41, "HSE06": 0.44}, {"member": "cell 7, site 131, Ga 58 (5 O)", "r²SCAN": 0.03, "LAK": 0.05, "HSE06": 0.03}, {"member": "cell 7, site 166, Ga 20 (6 O)", "r²SCAN": -0.21, "HSE06": -0.22}, {"member": "cell 7, site 179, Ga 27 (4 O)", "LAK": 0.16}, {"member": "cell 7, site 75, Ga 6 (4 O)", "note": "Its form leaves a lasting rearrangement of the film.", "r²SCAN": 0.35}, {"member": "cell 8, site 121, Ga 47 (5 O)", "r²SCAN": 0.21, "LAK": 0.25, "HSE06": 0.22}, {"member": "cell 8, site 129, Ga 38 (4 O)", "r²SCAN": 0.56, "LAK": 0.59, "HSE06": 0.58}, {"member": "cell 8, site 156, Ga 2 (4 O)", "note": "Its form leaves a lasting rearrangement of the film. Its form lies over another that a wider search found at its site.", "r²SCAN": -0.3, "LAK": -0.31, "HSE06": -0.32}, {"member": "cell 8, site 83, Ga 12 (4 O)", "r²SCAN": 0.02, "LAK": 0.0, "HSE06": 0.02}]}, {"quantity": "the Ga 2p shift of the nearest metal to an H on metal at charge −1, with the hole, in eV", "methods_and_checks": ["Plane-wave PAW DFT in VASP 6.6.1, with the potentials In_d, Ga_d_GW, Zn, O and H, at 450 eV, in a periodic amorphous cell of about 72 metal atoms, made self-consistent at the one k-point (¼, ¼, ¼). Each run begins with a rough one in PBEsol, which in a charged cell gives a BRMIX warning, as it starts from neutral atoms. Every run is a single point at a structure that r²SCAN relaxed in our DFT code, in a cell that a learned potential had quenched. A defect's structure is a minimum from a search about one site. It needn't be the lowest there, nor its charge the stable one. The cell has one defect for about 100 O, and a uniform background cancels any charge. Its O are matched to the perfect film's by the least movement, which also names any vacant site, and a distance from the defect is from the nearest of that site and its H. r²SCAN and LAK are meta-GGAs, and HSE06 is a screened hybrid. A shift is a core electron's binding energy, as XPS sees it, less its element's mean in the perfect cell. An initial-state shift has no hole, and is that of the depth of r²SCAN's 1s level, for the metals too. A shift with the hole comes from the cost in total energy of taking an electron from one atom's O 1s, In 3d, Ga 2p or Zn 2p shell and out of the cell, while the valence electrons relax, without spin, and the atoms and the other core electrons are held. That cost less the 1s level's depth is set against its mean over eight O, or two atoms of that metal, drawn at random from the perfect cell, and the difference is added to the initial-state shift. A defect's cell is aligned with the perfect one on the levels of the half of the atoms that lie furthest from the defect. The atoms described are any hydroxyl's O, the nearest metal to any H on metal and, where electrons are trapped, the nearby metal or pair of metals whose spheres gain most s electrons in r²SCAN. Beside an H, those must also match the metals that hold the electrons in our DFT code. If that leaves no O or no metal, the most changed one is added, which is that within 4 Å whose 1s level the defect moves most, up or down. In, Ga and Zn count as bonded to O within 2.65, 2.35 and 2.5 Å, and to H within 2.45, 2.2 and 2.25, and H to O within 1.3. An initial-state shift can have the wrong sign beside a defect: in our first 450 or so defects, r²SCAN's hole added 0.4 to 1.0 eV at a hydroxyl, and took 0.3 to 1.0 eV from a metal with trapped electrons, 0.2 ± 0.1 from a hydride's metal and 0.1 ± 0.2 from an O beside a vacancy. Beside a charged defect that was alone, with no free carriers, the shifts would be roughly 0.2 eV higher for each positive charge and lower for each negative one, which can be 100% of them, and that isn't added. The few drawn atoms leave the zero of the shifts with a hole unsure by about 0.04 eV, or 8% of a shift of 0.5 eV. In five defects' cells, a cutoff of 600 eV or four k-points moved r²SCAN's shifts by at most 0.01 eV, or 2% of their mean size. Between gases, such shifts were within about 5% of those of PySCF with all electrons, though each metal had only two or three gases. No larger cell was tried, and no second code has repeated a film. Against hydroxyls' measured O 1s shifts in eight crystalline hydroxides and oxyhydroxides, r²SCAN's were 14% (0.16 eV) off on average, mostly too small, which passes our bar of 25%. LAK's and HSE06's were 12% off. In amorphous InGaZnO₄, ZnGa₂O₄ and ZnAl₂O₄, seven separations of O 1s from a metal's line, less the same in that metal's own oxide, were 92% (0.23 eV) off in r²SCAN, which misses that bar, though the sources themselves scatter by 0.1 to 0.3 eV. The shifts of metal–metal bonds in GaSe and InSe had the right sign and were 33% too small, but are too few for a test. No shift at a vacancy or a hydride was checked."], "members": [{"member": "cell 1, site 107, Ga 9 (3 O and 1 H)", "note": "Its form is of a sort that usually isn't the lowest at this charge. Its form relaxes to another structure in HSE06.", "r²SCAN": -0.3, "LAK": -0.27, "HSE06": -0.34}, {"member": "cell 1, site 108, Ga 28 (4 O and 1 H)", "note": "Its form is of a sort that usually isn't the lowest at this charge.", "r²SCAN": -0.83, "LAK": -0.81, "HSE06": -0.91}, {"note": "Its form is of a sort that usually isn't the lowest at this charge.", "r²SCAN": -0.11, "LAK": -0.1}, {"member": "cell 1, site 80, Ga 18 (4 O and 1 H)", "note": "Its form leaves a lasting rearrangement of the film. Its form is of a sort that usually isn't the lowest at this charge.", "LAK": -0.45, "HSE06": -0.53}, {"member": "cell 2, site 103, Ga 44 (4 O and 1 H)", "note": "Its form is of a sort that usually isn't the lowest at this charge.", "r²SCAN": -0.3, "LAK": -0.32, "HSE06": -0.29}, {"member": "cell 2, site 114, Ga 15 (4 O and 1 H)", "note": "Its form is of a sort that usually isn't the lowest at this charge.", "r²SCAN": -0.19, "LAK": -0.16, "HSE06": -0.19}, {"note": "Its form lies over another that a wider search found at its site. Its form is of a sort that usually isn't the lowest at this charge.", "r²SCAN": -0.6, "LAK": -0.61, "HSE06": -0.64}, {"note": "Its form is of a sort that usually isn't the lowest at this charge.", "r²SCAN": -0.11, "LAK": -0.05, "HSE06": -0.11}, {"member": "cell 2, site 154, Ga 35 (3 O and 1 H)", "note": "Its form is of a sort that usually isn't the lowest at this charge.", "LAK": -0.42, "HSE06": -0.42}, {"note": "Its form leaves a lasting rearrangement of the film. Its form is of a sort that usually isn't the lowest at this charge.", "HSE06": -0.19}, {"member": "cell 3, site 144, Ga 25 (4 O and 1 H)", "note": "Its form leaves a lasting rearrangement of the film. Its form is of a sort that usually isn't the lowest at this charge.", "r²SCAN": -0.45, "LAK": -0.46, "HSE06": -0.48}, {"note": "Its form is of a sort that usually isn't the lowest at this charge.", "r²SCAN": -0.16}, {"member": "cell 3, site 165, Ga 50 (5 O and 1 H)", "note": "Its form is of a sort that usually isn't the lowest at this charge.", "r²SCAN": -0.88, "HSE06": -0.92}, {"note": "Its form is of a sort that usually isn't the lowest at this charge.", "r²SCAN": -0.05, "LAK": -0.08, "HSE06": -0.08}, {"member": "cell 4, site 168, Ga 36 (3 O and 1 H)", "note": "Its form leaves a lasting rearrangement of the film. Its form is of a sort that usually isn't the lowest at this charge.", "r²SCAN": -0.31, "LAK": -0.35, "HSE06": -0.35}, {"member": "cell 4, site 179, Ga 47 (3 O and 1 H)", "note": "Its form leaves a lasting rearrangement of the film. Its form is of a sort that usually isn't the lowest at this charge.", "LAK": 0.11, "HSE06": 0.11}, {"member": "cell 4, site 93, Ga 10 (3 O and 1 H)", "note": "Its form is of a sort that usually isn't the lowest at this charge.", "r²SCAN": -0.41, "LAK": -0.44}, {"member": "cell 5, site 112, Ga 19 (3 O and 1 H)", "note": "Its form leaves a lasting rearrangement of the film. Its form is of a sort that usually isn't the lowest at this charge.", "r²SCAN": -0.4, "LAK": -0.41, "HSE06": -0.46}, {"member": "cell 5, site 116, Ga 30 (3 O and 1 H)", "note": "Its form is of a sort that usually isn't the lowest at this charge.", "r²SCAN": -0.29, "LAK": -0.3, "HSE06": -0.32}, {"note": "Its form is of a sort that usually isn't the lowest at this charge.", "r²SCAN": -0.81, "LAK": -0.85, "HSE06": -0.87}, {"member": "cell 5, site 165, Ga 42 (4 O and 1 H)", "note": "Its form leaves a lasting rearrangement of the film. Its form is of a sort that usually isn't the lowest at this charge.", "r²SCAN": -0.34, "LAK": -0.32, "HSE06": -0.37}, {"member": "cell 6, site 102, Ga 51 (3 O and 1 H)", "note": "Its form is of a sort that usually isn't the lowest at this charge.", "r²SCAN": -0.45, "LAK": -0.45, "HSE06": -0.48}, {"member": "cell 6, site 112, Ga 4 (4 O and 1 H)", "note": "Its form leaves a lasting rearrangement of the film. Its form is of a sort that usually isn't the lowest at this charge.", "r²SCAN": -0.66, "LAK": -0.66, "HSE06": -0.68}, {"member": "cell 6, site 126, Ga 49 (3 O and 1 H)", "note": "Its form is of a sort that usually isn't the lowest at this charge.", "r²SCAN": -0.65, "LAK": -0.7, "HSE06": -0.68}, {"member": "cell 6, site 144, Ga 8 (3 O and 1 H)", "note": "Its form is of a sort that usually isn't the lowest at this charge.", "LAK": -0.53, "HSE06": -0.49}, {"member": "cell 7, site 131, Ga 2 (4 O and 1 H)", "note": "Its form is of a sort that usually isn't the lowest at this charge.", "LAK": -0.49, "HSE06": -0.49}, {"member": "cell 7, site 166, Ga 16 (5 O and 1 H)", "note": "Its form is of a sort that usually isn't the lowest at this charge.", "r²SCAN": -0.58, "LAK": -0.55, "HSE06": -0.61}, {"member": "cell 7, site 179, Ga 48 (3 O and 1 H)", "note": "Its form leaves a lasting rearrangement of the film. Its form is of a sort that usually isn't the lowest at this charge.", "r²SCAN": -0.11, "LAK": -0.13, "HSE06": -0.13}, {"member": "cell 7, site 75, Ga 68 (4 O and 1 H)", "note": "Its form is of a sort that usually isn't the lowest at this charge.", "r²SCAN": -0.37, "LAK": -0.35}, {"member": "cell 8, site 121, Ga 34 (4 O and 1 H)", "note": "Its form is of a sort that usually isn't the lowest at this charge.", "r²SCAN": -0.45, "LAK": -0.44, "HSE06": -0.46}, {"member": "cell 8, site 129, Ga 69 (4 O and 1 H)", "note": "Its form is of a sort that usually isn't the lowest at this charge.", "r²SCAN": -0.53, "LAK": -0.52, "HSE06": -0.56}, {"member": "cell 8, site 156, Ga 21 (3 O and 1 H)", "note": "Its form is of a sort that usually isn't the lowest at this charge.", "r²SCAN": 0.01, "LAK": 0.01, "HSE06": 0.0}, {"member": "cell 8, site 83, Ga 4 (3 O and 1 H)", "note": "Its form is of a sort that usually isn't the lowest at this charge.", "r²SCAN": -0.55, "LAK": -0.56, "HSE06": -0.59}]}, {"quantity": "the Ga 2p shift of a metal with a share of the trapped electrons at charge −1 (with two electrons trapped on metals), with the hole, in eV", "methods_and_checks": ["Plane-wave PAW DFT in VASP 6.6.1, with the potentials In_d, Ga_d_GW, Zn, O and H, at 450 eV, in a periodic amorphous cell of about 72 metal atoms, made self-consistent at the one k-point (¼, ¼, ¼). Each run begins with a rough one in PBEsol, which in a charged cell gives a BRMIX warning, as it starts from neutral atoms. Every run is a single point at a structure that r²SCAN relaxed in our DFT code, in a cell that a learned potential had quenched. A defect's structure is a minimum from a search about one site. It needn't be the lowest there, nor its charge the stable one. The cell has one defect for about 100 O, and a uniform background cancels any charge. Its O are matched to the perfect film's by the least movement, which also names any vacant site, and a distance from the defect is from the nearest of that site and its H. r²SCAN and LAK are meta-GGAs, and HSE06 is a screened hybrid. A shift is a core electron's binding energy, as XPS sees it, less its element's mean in the perfect cell. An initial-state shift has no hole, and is that of the depth of r²SCAN's 1s level, for the metals too. A shift with the hole comes from the cost in total energy of taking an electron from one atom's O 1s, In 3d, Ga 2p or Zn 2p shell and out of the cell, while the valence electrons relax, without spin, and the atoms and the other core electrons are held. That cost less the 1s level's depth is set against its mean over eight O, or two atoms of that metal, drawn at random from the perfect cell, and the difference is added to the initial-state shift. A defect's cell is aligned with the perfect one on the levels of the half of the atoms that lie furthest from the defect. The atoms described are any hydroxyl's O, the nearest metal to any H on metal and, where electrons are trapped, the nearby metal or pair of metals whose spheres gain most s electrons in r²SCAN. Beside an H, those must also match the metals that hold the electrons in our DFT code. If that leaves no O or no metal, the most changed one is added, which is that within 4 Å whose 1s level the defect moves most, up or down. In, Ga and Zn count as bonded to O within 2.65, 2.35 and 2.5 Å, and to H within 2.45, 2.2 and 2.25, and H to O within 1.3. An initial-state shift can have the wrong sign beside a defect: in our first 450 or so defects, r²SCAN's hole added 0.4 to 1.0 eV at a hydroxyl, and took 0.3 to 1.0 eV from a metal with trapped electrons, 0.2 ± 0.1 from a hydride's metal and 0.1 ± 0.2 from an O beside a vacancy. Beside a charged defect that was alone, with no free carriers, the shifts would be roughly 0.2 eV higher for each positive charge and lower for each negative one, which can be 100% of them, and that isn't added. The few drawn atoms leave the zero of the shifts with a hole unsure by about 0.04 eV, or 8% of a shift of 0.5 eV. In five defects' cells, a cutoff of 600 eV or four k-points moved r²SCAN's shifts by at most 0.01 eV, or 2% of their mean size. Between gases, such shifts were within about 5% of those of PySCF with all electrons, though each metal had only two or three gases. No larger cell was tried, and no second code has repeated a film. Against hydroxyls' measured O 1s shifts in eight crystalline hydroxides and oxyhydroxides, r²SCAN's were 14% (0.16 eV) off on average, mostly too small, which passes our bar of 25%. LAK's and HSE06's were 12% off. In amorphous InGaZnO₄, ZnGa₂O₄ and ZnAl₂O₄, seven separations of O 1s from a metal's line, less the same in that metal's own oxide, were 92% (0.23 eV) off in r²SCAN, which misses that bar, though the sources themselves scatter by 0.1 to 0.3 eV. The shifts of metal–metal bonds in GaSe and InSe had the right sign and were 33% too small, but are too few for a test. No shift at a vacancy or a hydride was checked."], "members": [{"member": "cell 1, site 107, Ga 9 (3 O)", "note": "Its form is of a sort that in HSE06 is almost never as stable as charge +1, except in Ga-rich films with no In.", "r²SCAN": -1.2, "LAK": -1.17, "HSE06": -1.34}, {"member": "cell 1, site 108, Ga 34 (3 O)", "note": "Its form is of a sort that in HSE06 is almost never as stable as charge +1, except in Ga-rich films with no In.", "r²SCAN": -0.63, "LAK": -0.64, "HSE06": -0.7}, {"member": "cell 1, site 108, Ga 51 (3 O)", "note": "Its form is of a sort that in HSE06 is almost never as stable as charge +1, except in Ga-rich films with no In.", "r²SCAN": -0.58, "LAK": -0.6, "HSE06": -0.65}, {"note": "Its form is of a sort that in HSE06 is almost never as stable as charge +1, except in Ga-rich films with no In.", "r²SCAN": -0.6, "LAK": -0.61, "HSE06": -0.67}, {"note": "Its form is of a sort that in HSE06 is almost never as stable as charge +1, except in Ga-rich films with no In.", "r²SCAN": -0.63, "LAK": -0.62, "HSE06": -0.7}, {"member": "cell 1, site 80, Ga 31 (3 O)", "note": "Its form is of a sort that in HSE06 is almost never as stable as charge +1, except in Ga-rich films with no In.", "r²SCAN": -0.88, "LAK": -0.93, "HSE06": -0.94}, {"member": "cell 1, site 80, Ga 5 (4 O)", "note": "Its form is of a sort that in HSE06 is almost never as stable as charge +1, except in Ga-rich films with no In.", "r²SCAN": -0.41, "HSE06": -0.46}, {"member": "cell 2, site 103, Ga 0 (4 O)", "note": "Its form leaves a lasting rearrangement of the film. Its form is of a sort that in HSE06 is almost never as stable as charge +1, except in Ga-rich films with no In.", "r²SCAN": -0.51, "LAK": -0.55, "HSE06": -0.54}, {"member": "cell 2, site 103, Ga 62 (3 O)", "note": "Its form leaves a lasting rearrangement of the film. Its form is of a sort that in HSE06 is almost never as stable as charge +1, except in Ga-rich films with no In.", "LAK": -0.43, "HSE06": -0.43}, {"member": "cell 2, site 114, Ga 51 (3 O)", "note": "Its form leaves a lasting rearrangement of the film. Its form is of a sort that in HSE06 is almost never as stable as charge +1, except in Ga-rich films with no In.", "r²SCAN": -0.3, "LAK": -0.34, "HSE06": -0.33}, {"member": "cell 2, site 114, Ga 56 (3 O)", "note": "Its form leaves a lasting rearrangement of the film. Its form is of a sort that in HSE06 is almost never as stable as charge +1, except in Ga-rich films with no In.", "r²SCAN": -0.33, "LAK": -0.38, "HSE06": -0.35}, {"note": "Its form leaves a lasting rearrangement of the film. Its form is of a sort that in HSE06 is almost never as stable as charge +1, except in Ga-rich films with no In.", "r²SCAN": -0.66, "LAK": -0.71, "HSE06": -0.7}, {"note": "Its form leaves a lasting rearrangement of the film. Its form is of a sort that in HSE06 is almost never as stable as charge +1, except in Ga-rich films with no In.", "r²SCAN": -0.29, "LAK": -0.32, "HSE06": -0.32}, {"member": "cell 2, site 154, Ga 16 (4 O)", "note": "Its form leaves a lasting rearrangement of the film. Its form is of a sort that in HSE06 is almost never as stable as charge +1, except in Ga-rich films with no In.", "LAK": -0.37}, {"member": "cell 2, site 154, Ga 46 (3 O)", "note": "Its form leaves a lasting rearrangement of the film. Its form is of a sort that in HSE06 is almost never as stable as charge +1, except in Ga-rich films with no In.", "r²SCAN": -0.2, "LAK": -0.24, "HSE06": -0.22}, {"note": "Its form leaves a lasting rearrangement of the film. Its form is of a sort that in HSE06 is almost never as stable as charge +1, except in Ga-rich films with no In.", "r²SCAN": 0.09, "LAK": 0.11, "HSE06": 0.09}, {"member": "cell 3, site 144, Ga 2 (3 O)", "note": "Its form leaves a lasting rearrangement of the film. Its form is of a sort that in HSE06 is almost never as stable as charge +1, except in Ga-rich films with no In.", "LAK": -0.88, "HSE06": -0.92}, {"member": "cell 3, site 144, Ga 50 (4 O)", "note": "Its form leaves a lasting rearrangement of the film. Its form is of a sort that in HSE06 is almost never as stable as charge +1, except in Ga-rich films with no In.", "r²SCAN": -0.78, "LAK": -0.8, "HSE06": -0.85}, {"note": "Its form leaves a lasting rearrangement of the film. Its form is of a sort that in HSE06 is almost never as stable as charge +1, except in Ga-rich films with no In.", "r²SCAN": -0.3, "LAK": -0.34, "HSE06": -0.33}, {"note": "Its form leaves a lasting rearrangement of the film. Its form is of a sort that in HSE06 is almost never as stable as charge +1, except in Ga-rich films with no In.", "r²SCAN": -0.64, "LAK": -0.68, "HSE06": -0.69}, {"member": "cell 3, site 165, Ga 2 (3 O)", "note": "Its form leaves a lasting rearrangement of the film. Its form is of a sort that in HSE06 is almost never as stable as charge +1, except in Ga-rich films with no In.", "r²SCAN": -0.85, "LAK": -0.88, "HSE06": -0.91}, {"member": "cell 3, site 165, Ga 50 (4 O)", "note": "Its form leaves a lasting rearrangement of the film. Its form is of a sort that in HSE06 is almost never as stable as charge +1, except in Ga-rich films with no In.", "r²SCAN": -0.72, "LAK": -0.73, "HSE06": -0.78}, {"note": "Its form leaves a lasting rearrangement of the film. Its form lies over another that a wider search found at its site. Its form is of a sort that in HSE06 is almost never as stable as charge +1, except in Ga-rich films with no In.", "r²SCAN": -0.83, "LAK": -0.91, "HSE06": -0.9}, {"note": "Its form leaves a lasting rearrangement of the film. Its form lies over another that a wider search found at its site. Its form is of a sort that in HSE06 is almost never as stable as charge +1, except in Ga-rich films with no In.", "r²SCAN": -0.72, "LAK": -0.8, "HSE06": -0.77}, {"note": "Its form leaves a lasting rearrangement of the film. Its form is of a sort that in HSE06 is almost never as stable as charge +1, except in Ga-rich films with no In.", "r²SCAN": -0.83, "LAK": -0.91, "HSE06": -0.89}, {"note": "Its form leaves a lasting rearrangement of the film. Its form is of a sort that in HSE06 is almost never as stable as charge +1, except in Ga-rich films with no In.", "r²SCAN": -0.73, "LAK": -0.8, "HSE06": -0.78}, {"member": "cell 4, site 168, Ga 56 (3 O)", "note": "Its form leaves a lasting rearrangement of the film. Its form lies over another that a wider search found at its site. Its form is of a sort that in HSE06 is almost never as stable as charge +1, except in Ga-rich films with no In.", "r²SCAN": -0.94, "LAK": -0.96, "HSE06": -1.04}, {"member": "cell 4, site 168, from a search of the whole cell, Ga 41 (3 O)", "note": "Its form is of a sort that in HSE06 is almost never as stable as charge +1, except in Ga-rich films with no In.", "r²SCAN": -0.37, "LAK": -0.43, "HSE06": -0.41}, {"member": "cell 4, site 168, from a search of the whole cell, Ga 42 (3 O)", "note": "Its form is of a sort that in HSE06 is almost never as stable as charge +1, except in Ga-rich films with no In.", "r²SCAN": -0.24, "LAK": -0.32, "HSE06": -0.27}, {"member": "cell 4, site 179, Ga 58 (4 O)", "note": "Its form lies over another that a wider search found at its site. Its form is of a sort that in HSE06 is almost never as stable as charge +1, except in Ga-rich films with no In.", "r²SCAN": -0.38, "LAK": -0.43, "HSE06": -0.43}, {"member": "cell 4, site 179, Ga 66 (3 O)", "note": "Its form lies over another that a wider search found at its site. Its form is of a sort that in HSE06 is almost never as stable as charge +1, except in Ga-rich films with no In.", "r²SCAN": -0.43, "LAK": -0.5, "HSE06": -0.46}, {"member": "cell 4, site 93, Ga 41 (3 O)", "note": "Its form is of a sort that in HSE06 is almost never as stable as charge +1, except in Ga-rich films with no In.", "r²SCAN": -0.23, "LAK": -0.28, "HSE06": -0.27}, {"member": "cell 4, site 93, Ga 42 (3 O)", "note": "Its form is of a sort that in HSE06 is almost never as stable as charge +1, except in Ga-rich films with no In.", "r²SCAN": -0.28, "HSE06": -0.31}, {"member": "cell 5, site 112, Ga 19 (3 O)", "note": "Its form leaves a lasting rearrangement of the film. Its form is of a sort that in HSE06 is almost never as stable as charge +1, except in Ga-rich films with no In.", "r²SCAN": -0.01, "LAK": -0.05, "HSE06": -0.03}, {"member": "cell 5, site 112, Ga 32 (3 O)", "note": "Its form leaves a lasting rearrangement of the film. Its form is of a sort that in HSE06 is almost never as stable as charge +1, except in Ga-rich films with no In.", "r²SCAN": -0.03, "LAK": -0.07, "HSE06": -0.06}, {"member": "cell 5, site 116, Ga 15 (3 O)", "note": "Its form leaves a lasting rearrangement of the film. Its form is of a sort that in HSE06 is almost never as stable as charge +1, except in Ga-rich films with no In.", "r²SCAN": -0.44, "LAK": -0.45, "HSE06": -0.48}, {"member": "cell 5, site 116, Ga 46 (3 O)", "note": "Its form leaves a lasting rearrangement of the film. Its form is of a sort that in HSE06 is almost never as stable as charge +1, except in Ga-rich films with no In.", "r²SCAN": -0.87, "LAK": -0.94, "HSE06": -0.93}, {"note": "Its form leaves a lasting rearrangement of the film. Its form lies over another that a wider search found at its site. Its form is of a sort that in HSE06 is almost never as stable as charge +1, except in Ga-rich films with no In.", "r²SCAN": -0.8}, {"note": "Its form leaves a lasting rearrangement of the film. Its form lies over another that a wider search found at its site. Its form is of a sort that in HSE06 is almost never as stable as charge +1, except in Ga-rich films with no In."}, {"member": "cell 5, site 165, Ga 44 (3 O)", "note": "Its form leaves a lasting rearrangement of the film. Its form is of a sort that in HSE06 is almost never as stable as charge +1, except in Ga-rich films with no In.", "r²SCAN": -0.55, "LAK": -0.58, "HSE06": -0.61}, {"member": "cell 5, site 165, Ga 6 (3 O)", "note": "Its form leaves a lasting rearrangement of the film. Its form is of a sort that in HSE06 is almost never as stable as charge +1, except in Ga-rich films with no In.", "r²SCAN": -0.44, "HSE06": -0.48}, {"member": "cell 6, site 102, Ga 26 (3 O)", "note": "Its form is shallow in r²SCAN, and may ionise in a larger cell. Its form lies over another that a wider search found at its site. Its form is of a sort that in HSE06 is almost never as stable as charge +1, except in Ga-rich films with no In.", "r²SCAN": -1.69, "LAK": -1.67, "HSE06": -1.89}, {"member": "cell 6, site 112, Ga 33 (3 O)", "note": "Its form leaves a lasting rearrangement of the film. Its form lies over another that a wider search found at its site. Its form is of a sort that in HSE06 is almost never as stable as charge +1, except in Ga-rich films with no In.", "r²SCAN": -0.58, "LAK": -0.6, "HSE06": -0.61}, {"member": "cell 6, site 126, Ga 47 (4 O)", "note": "Its form leaves a lasting rearrangement of the film. Its form is of a sort that in HSE06 is almost never as stable as charge +1, except in Ga-rich films with no In.", "r²SCAN": -0.29, "LAK": -0.3, "HSE06": -0.31}, {"member": "cell 6, site 126, Ga 8 (3 O)", "note": "Its form leaves a lasting rearrangement of the film. Its form is of a sort that in HSE06 is almost never as stable as charge +1, except in Ga-rich films with no In.", "r²SCAN": -1.16, "LAK": -1.24, "HSE06": -1.21}, {"member": "cell 6, site 144, Ga 20 (3 O)", "note": "Its form is of a sort that in HSE06 is almost never as stable as charge +1, except in Ga-rich films with no In.", "LAK": -1.07, "HSE06": -1.15}, {"member": "cell 7, site 131, Ga 3 (3 O)", "note": "Its form leaves a lasting rearrangement of the film. Its form is of a sort that in HSE06 is almost never as stable as charge +1, except in Ga-rich films with no In.", "r²SCAN": -0.06, "LAK": -0.08, "HSE06": -0.08}, {"member": "cell 7, site 131, Ga 57 (3 O)", "note": "Its form leaves a lasting rearrangement of the film. Its form is of a sort that in HSE06 is almost never as stable as charge +1, except in Ga-rich films with no In.", "r²SCAN": 0.24, "LAK": 0.22, "HSE06": 0.24}, {"member": "cell 7, site 166, Ga 2 (3 O)", "note": "Its form is of a sort that in HSE06 is almost never as stable as charge +1, except in Ga-rich films with no In.", "r²SCAN": -0.62, "LAK": -0.69, "HSE06": -0.66}, {"member": "cell 7, site 166, Ga 41 (3 O)", "note": "Its form is of a sort that in HSE06 is almost never as stable as charge +1, except in Ga-rich films with no In.", "r²SCAN": -0.6, "LAK": -0.65, "HSE06": -0.65}, {"member": "cell 7, site 179, Ga 15 (4 O)", "note": "Its form leaves a lasting rearrangement of the film. Its form is of a sort that in HSE06 is almost never as stable as charge +1, except in Ga-rich films with no In.", "r²SCAN": -0.69, "LAK": -0.72}, {"member": "cell 7, site 179, Ga 54 (3 O)", "note": "Its form leaves a lasting rearrangement of the film. Its form is of a sort that in HSE06 is almost never as stable as charge +1, except in Ga-rich films with no In.", "r²SCAN": -0.72, "LAK": -0.78, "HSE06": -0.77}, {"member": "cell 7, site 75, Ga 15 (4 O)", "note": "Its form leaves a lasting rearrangement of the film. Its form is of a sort that in HSE06 is almost never as stable as charge +1, except in Ga-rich films with no In.", "r²SCAN": -0.62, "LAK": -0.66, "HSE06": -0.67}, {"member": "cell 7, site 75, Ga 54 (3 O)", "note": "Its form leaves a lasting rearrangement of the film. Its form is of a sort that in HSE06 is almost never as stable as charge +1, except in Ga-rich films with no In.", "r²SCAN": -0.54, "LAK": -0.58, "HSE06": -0.58}, {"member": "cell 8, site 121, Ga 3 (3 O)", "note": "Its form lies over another that a wider search found at its site. Its form is of a sort that in HSE06 is almost never as stable as charge +1, except in Ga-rich films with no In.", "r²SCAN": -0.62, "LAK": -0.65, "HSE06": -0.66}, {"member": "cell 8, site 129, Ga 3 (3 O)", "note": "Its form lies over another that a wider search found at its site. Its form is of a sort that in HSE06 is almost never as stable as charge +1, except in Ga-rich films with no In.", "r²SCAN": -0.71, "LAK": -0.73}, {"member": "cell 8, site 156, Ga 14 (4 O)", "note": "Its form is of a sort that in HSE06 is almost never as stable as charge +1, except in Ga-rich films with no In.", "r²SCAN": -0.5, "LAK": -0.5, "HSE06": -0.54}, {"member": "cell 8, site 156, Ga 50 (3 O)", "note": "Its form is of a sort that in HSE06 is almost never as stable as charge +1, except in Ga-rich films with no In.", "LAK": -1.04, "HSE06": -1.06}, {"member": "cell 8, site 83, Ga 12 (3 O)", "note": "Its form leaves a lasting rearrangement of the film. Its form is of a sort that in HSE06 is almost never as stable as charge +1, except in Ga-rich films with no In.", "LAK": -0.87, "HSE06": -0.87}, {"member": "cell 8, site 83, Ga 4 (3 O)", "note": "Its form leaves a lasting rearrangement of the film. Its form is of a sort that in HSE06 is almost never as stable as charge +1, except in Ga-rich films with no In.", "r²SCAN": -0.44, "LAK": -0.43, "HSE06": -0.48}]}, {"quantity": "the O 1s shift of a hydroxyl's O at charge −1 (with two electrons trapped on metals), with the hole, in eV", "methods_and_checks": ["Plane-wave PAW DFT in VASP 6.6.1, with the potentials In_d, Ga_d_GW, Zn, O and H, at 450 eV, in a periodic amorphous cell of about 72 metal atoms, made self-consistent at the one k-point (¼, ¼, ¼). Each run begins with a rough one in PBEsol, which in a charged cell gives a BRMIX warning, as it starts from neutral atoms. Every run is a single point at a structure that r²SCAN relaxed in our DFT code, in a cell that a learned potential had quenched. A defect's structure is a minimum from a search about one site. It needn't be the lowest there, nor its charge the stable one. The cell has one defect for about 100 O, and a uniform background cancels any charge. Its O are matched to the perfect film's by the least movement, which also names any vacant site, and a distance from the defect is from the nearest of that site and its H. r²SCAN and LAK are meta-GGAs, and HSE06 is a screened hybrid. A shift is a core electron's binding energy, as XPS sees it, less its element's mean in the perfect cell. An initial-state shift has no hole, and is that of the depth of r²SCAN's 1s level, for the metals too. A shift with the hole comes from the cost in total energy of taking an electron from one atom's O 1s, In 3d, Ga 2p or Zn 2p shell and out of the cell, while the valence electrons relax, without spin, and the atoms and the other core electrons are held. That cost less the 1s level's depth is set against its mean over eight O, or two atoms of that metal, drawn at random from the perfect cell, and the difference is added to the initial-state shift. A defect's cell is aligned with the perfect one on the levels of the half of the atoms that lie furthest from the defect. The atoms described are any hydroxyl's O, the nearest metal to any H on metal and, where electrons are trapped, the nearby metal or pair of metals whose spheres gain most s electrons in r²SCAN. Beside an H, those must also match the metals that hold the electrons in our DFT code. If that leaves no O or no metal, the most changed one is added, which is that within 4 Å whose 1s level the defect moves most, up or down. In, Ga and Zn count as bonded to O within 2.65, 2.35 and 2.5 Å, and to H within 2.45, 2.2 and 2.25, and H to O within 1.3. An initial-state shift can have the wrong sign beside a defect: in our first 450 or so defects, r²SCAN's hole added 0.4 to 1.0 eV at a hydroxyl, and took 0.3 to 1.0 eV from a metal with trapped electrons, 0.2 ± 0.1 from a hydride's metal and 0.1 ± 0.2 from an O beside a vacancy. Beside a charged defect that was alone, with no free carriers, the shifts would be roughly 0.2 eV higher for each positive charge and lower for each negative one, which can be 100% of them, and that isn't added. The few drawn atoms leave the zero of the shifts with a hole unsure by about 0.04 eV, or 8% of a shift of 0.5 eV. In five defects' cells, a cutoff of 600 eV or four k-points moved r²SCAN's shifts by at most 0.01 eV, or 2% of their mean size. Between gases, such shifts were within about 5% of those of PySCF with all electrons, though each metal had only two or three gases. No larger cell was tried, and no second code has repeated a film. Against hydroxyls' measured O 1s shifts in eight crystalline hydroxides and oxyhydroxides, r²SCAN's were 14% (0.16 eV) off on average, mostly too small, which passes our bar of 25%. LAK's and HSE06's were 12% off. In amorphous InGaZnO₄, ZnGa₂O₄ and ZnAl₂O₄, seven separations of O 1s from a metal's line, less the same in that metal's own oxide, were 92% (0.23 eV) off in r²SCAN, which misses that bar, though the sources themselves scatter by 0.1 to 0.3 eV. The shifts of metal–metal bonds in GaSe and InSe had the right sign and were 33% too small, but are too few for a test. No shift at a vacancy or a hydride was checked."], "members": [{"member": "cell 1, site 107, O 107 (Ga2)", "note": "Its form is of a sort that in HSE06 is almost never as stable as charge +1, except in Ga-rich films with no In.", "r²SCAN": -0.1, "LAK": -0.07}, {"member": "cell 1, site 108, O 91 (Ga)", "note": "Its form is of a sort that in HSE06 is almost never as stable as charge +1, except in Ga-rich films with no In.", "LAK": -0.04, "HSE06": -0.19}, {"note": "Its form is of a sort that in HSE06 is almost never as stable as charge +1, except in Ga-rich films with no In.", "r²SCAN": 0.09, "HSE06": 0.07}, {"member": "cell 1, site 80, O 170 (Ga3)", "note": "Its form is of a sort that in HSE06 is almost never as stable as charge +1, except in Ga-rich films with no In.", "r²SCAN": 0.37, "LAK": 0.43}, {"member": "cell 2, site 103, O 176 (Ga2)", "note": "Its form leaves a lasting rearrangement of the film. Its form is of a sort that in HSE06 is almost never as stable as charge +1, except in Ga-rich films with no In.", "r²SCAN": 1.93, "LAK": 2.06, "HSE06": 1.95}, {"member": "cell 2, site 114, O 112 (Ga2)", "note": "Its form leaves a lasting rearrangement of the film. Its form is of a sort that in HSE06 is almost never as stable as charge +1, except in Ga-rich films with no In.", "r²SCAN": 0.21, "LAK": 0.31}, {"note": "Its form leaves a lasting rearrangement of the film. Its form is of a sort that in HSE06 is almost never as stable as charge +1, except in Ga-rich films with no In.", "r²SCAN": 0.53, "LAK": 0.59, "HSE06": 0.52}, {"member": "cell 2, site 154, O 154 (Ga2)", "note": "Its form leaves a lasting rearrangement of the film. Its form is of a sort that in HSE06 is almost never as stable as charge +1, except in Ga-rich films with no In.", "r²SCAN": 0.59, "LAK": 0.68, "HSE06": 0.57}, {"note": "Its form leaves a lasting rearrangement of the film. Its form is of a sort that in HSE06 is almost never as stable as charge +1, except in Ga-rich films with no In.", "r²SCAN": 0.87, "LAK": 1.0, "HSE06": 0.87}, {"member": "cell 3, site 144, O 160 (Ga2)", "note": "Its form leaves a lasting rearrangement of the film. Its form is of a sort that in HSE06 is almost never as stable as charge +1, except in Ga-rich films with no In.", "r²SCAN": 0.83, "LAK": 0.94}, {"note": "Its form leaves a lasting rearrangement of the film. Its form is of a sort that in HSE06 is almost never as stable as charge +1, except in Ga-rich films with no In.", "r²SCAN": 1.39, "LAK": 1.47, "HSE06": 1.41}, {"member": "cell 3, site 165, O 168 (Ga)", "note": "Its form leaves a lasting rearrangement of the film. Its form is of a sort that in HSE06 is almost never as stable as charge +1, except in Ga-rich films with no In.", "r²SCAN": 0.38, "LAK": 0.52, "HSE06": 0.37}, {"note": "Its form leaves a lasting rearrangement of the film. Its form lies over another that a wider search found at its site. Its form is of a sort that in HSE06 is almost never as stable as charge +1, except in Ga-rich films with no In.", "r²SCAN": 0.78, "HSE06": 0.78}, {"note": "Its form leaves a lasting rearrangement of the film. Its form is of a sort that in HSE06 is almost never as stable as charge +1, except in Ga-rich films with no In.", "r²SCAN": 0.4, "LAK": 0.49, "HSE06": 0.38}, {"member": "cell 4, site 168, O 113 (Ga2)", "note": "Its form leaves a lasting rearrangement of the film. Its form lies over another that a wider search found at its site. Its form is of a sort that in HSE06 is almost never as stable as charge +1, except in Ga-rich films with no In.", "r²SCAN": 0.99, "LAK": 1.1, "HSE06": 0.98}, {"member": "cell 4, site 168, from a search of the whole cell, O 113 (Ga2)", "note": "Its form is of a sort that in HSE06 is almost never as stable as charge +1, except in Ga-rich films with no In.", "r²SCAN": 1.25, "LAK": 1.36, "HSE06": 1.25}, {"member": "cell 4, site 179, O 120 (Ga2)", "note": "Its form lies over another that a wider search found at its site. Its form is of a sort that in HSE06 is almost never as stable as charge +1, except in Ga-rich films with no In.", "r²SCAN": 0.33, "LAK": 0.4, "HSE06": 0.31}, {"member": "cell 4, site 93, O 95 (Ga2)", "note": "Its form is of a sort that in HSE06 is almost never as stable as charge +1, except in Ga-rich films with no In.", "r²SCAN": 1.24, "LAK": 1.35, "HSE06": 1.25}, {"member": "cell 5, site 112, O 109 (Ga2)", "note": "Its form leaves a lasting rearrangement of the film. Its form is of a sort that in HSE06 is almost never as stable as charge +1, except in Ga-rich films with no In.", "r²SCAN": 0.48, "LAK": 0.62, "HSE06": 0.46}, {"note": "Its form leaves a lasting rearrangement of the film. Its form is of a sort that in HSE06 is almost never as stable as charge +1, except in Ga-rich films with no In.", "r²SCAN": 1.05, "LAK": 1.17, "HSE06": 1.06}, {"note": "Its form leaves a lasting rearrangement of the film. Its form lies over another that a wider search found at its site. Its form is of a sort that in HSE06 is almost never as stable as charge +1, except in Ga-rich films with no In."}, {"member": "cell 5, site 165, O 78 (Ga2)", "note": "Its form leaves a lasting rearrangement of the film. Its form is of a sort that in HSE06 is almost never as stable as charge +1, except in Ga-rich films with no In.", "r²SCAN": 0.95, "LAK": 1.05, "HSE06": 0.96}, {"member": "cell 6, site 102, O 117 (Ga3)", "note": "Its form is shallow in r²SCAN, and may ionise in a larger cell. Its form lies over another that a wider search found at its site. Its form is of a sort that in HSE06 is almost never as stable as charge +1, except in Ga-rich films with no In.", "r²SCAN": 1.06, "LAK": 1.16, "HSE06": 1.02}, {"member": "cell 6, site 112, O 113 (Ga2)", "note": "Its form leaves a lasting rearrangement of the film. Its form lies over another that a wider search found at its site. Its form is of a sort that in HSE06 is almost never as stable as charge +1, except in Ga-rich films with no In.", "r²SCAN": 1.79, "LAK": 1.92, "HSE06": 1.82}, {"member": "cell 6, site 126, O 79 (Ga2)", "note": "Its form leaves a lasting rearrangement of the film. Its form is of a sort that in HSE06 is almost never as stable as charge +1, except in Ga-rich films with no In.", "r²SCAN": 1.0, "LAK": 1.1, "HSE06": 1.0}, {"member": "cell 6, site 144, O 79 (Ga2)", "note": "Its form is of a sort that in HSE06 is almost never as stable as charge +1, except in Ga-rich films with no In.", "r²SCAN": 0.43, "LAK": 0.5, "HSE06": 0.4}, {"member": "cell 7, site 131, O 163 (Ga3)", "note": "Its form leaves a lasting rearrangement of the film. Its form is of a sort that in HSE06 is almost never as stable as charge +1, except in Ga-rich films with no In.", "LAK": 0.24, "HSE06": 0.14}, {"member": "cell 7, site 166, O 171 (Ga2)", "note": "Its form is of a sort that in HSE06 is almost never as stable as charge +1, except in Ga-rich films with no In.", "r²SCAN": 0.34, "LAK": 0.41, "HSE06": 0.3}, {"member": "cell 7, site 179, O 72 (Ga2)", "note": "Its form leaves a lasting rearrangement of the film. Its form is of a sort that in HSE06 is almost never as stable as charge +1, except in Ga-rich films with no In.", "r²SCAN": 0.11, "LAK": 0.23, "HSE06": 0.08}, {"member": "cell 7, site 75, O 161 (Ga2)", "note": "Its form leaves a lasting rearrangement of the film. Its form is of a sort that in HSE06 is almost never as stable as charge +1, except in Ga-rich films with no In.", "r²SCAN": 1.0, "LAK": 1.13, "HSE06": 0.99}, {"member": "cell 8, site 121, O 154 (Ga2)", "note": "Its form lies over another that a wider search found at its site. Its form is of a sort that in HSE06 is almost never as stable as charge +1, except in Ga-rich films with no In.", "r²SCAN": 1.47, "LAK": 1.6, "HSE06": 1.5}, {"member": "cell 8, site 129, O 135 (Ga2)", "note": "Its form lies over another that a wider search found at its site. Its form is of a sort that in HSE06 is almost never as stable as charge +1, except in Ga-rich films with no In.", "r²SCAN": 1.47, "LAK": 1.58, "HSE06": 1.5}, {"member": "cell 8, site 156, O 91 (Ga2)", "note": "Its form is of a sort that in HSE06 is almost never as stable as charge +1, except in Ga-rich films with no In.", "r²SCAN": 0.53, "LAK": 0.62, "HSE06": 0.51}, {"member": "cell 8, site 83, O 125 (Ga2)", "note": "Its form leaves a lasting rearrangement of the film. Its form is of a sort that in HSE06 is almost never as stable as charge +1, except in Ga-rich films with no In.", "r²SCAN": 0.26, "LAK": 0.35, "HSE06": 0.25}]}, {"quantity": "the O 1s shift of a hydroxyl's O at charge +1, with the hole, in eV", "methods_and_checks": ["Plane-wave PAW DFT in VASP 6.6.1, with the potentials In_d, Ga_d_GW, Zn, O and H, at 450 eV, in a periodic amorphous cell of about 72 metal atoms, made self-consistent at the one k-point (¼, ¼, ¼). Each run begins with a rough one in PBEsol, which in a charged cell gives a BRMIX warning, as it starts from neutral atoms. Every run is a single point at a structure that r²SCAN relaxed in our DFT code, in a cell that a learned potential had quenched. A defect's structure is a minimum from a search about one site. It needn't be the lowest there, nor its charge the stable one. The cell has one defect for about 100 O, and a uniform background cancels any charge. Its O are matched to the perfect film's by the least movement, which also names any vacant site, and a distance from the defect is from the nearest of that site and its H. r²SCAN and LAK are meta-GGAs, and HSE06 is a screened hybrid. A shift is a core electron's binding energy, as XPS sees it, less its element's mean in the perfect cell. An initial-state shift has no hole, and is that of the depth of r²SCAN's 1s level, for the metals too. A shift with the hole comes from the cost in total energy of taking an electron from one atom's O 1s, In 3d, Ga 2p or Zn 2p shell and out of the cell, while the valence electrons relax, without spin, and the atoms and the other core electrons are held. That cost less the 1s level's depth is set against its mean over eight O, or two atoms of that metal, drawn at random from the perfect cell, and the difference is added to the initial-state shift. A defect's cell is aligned with the perfect one on the levels of the half of the atoms that lie furthest from the defect. The atoms described are any hydroxyl's O, the nearest metal to any H on metal and, where electrons are trapped, the nearby metal or pair of metals whose spheres gain most s electrons in r²SCAN. Beside an H, those must also match the metals that hold the electrons in our DFT code. If that leaves no O or no metal, the most changed one is added, which is that within 4 Å whose 1s level the defect moves most, up or down. In, Ga and Zn count as bonded to O within 2.65, 2.35 and 2.5 Å, and to H within 2.45, 2.2 and 2.25, and H to O within 1.3. An initial-state shift can have the wrong sign beside a defect: in our first 450 or so defects, r²SCAN's hole added 0.4 to 1.0 eV at a hydroxyl, and took 0.3 to 1.0 eV from a metal with trapped electrons, 0.2 ± 0.1 from a hydride's metal and 0.1 ± 0.2 from an O beside a vacancy. Beside a charged defect that was alone, with no free carriers, the shifts would be roughly 0.2 eV higher for each positive charge and lower for each negative one, which can be 100% of them, and that isn't added. The few drawn atoms leave the zero of the shifts with a hole unsure by about 0.04 eV, or 8% of a shift of 0.5 eV. In five defects' cells, a cutoff of 600 eV or four k-points moved r²SCAN's shifts by at most 0.01 eV, or 2% of their mean size. Between gases, such shifts were within about 5% of those of PySCF with all electrons, though each metal had only two or three gases. No larger cell was tried, and no second code has repeated a film. Against hydroxyls' measured O 1s shifts in eight crystalline hydroxides and oxyhydroxides, r²SCAN's were 14% (0.16 eV) off on average, mostly too small, which passes our bar of 25%. LAK's and HSE06's were 12% off. In amorphous InGaZnO₄, ZnGa₂O₄ and ZnAl₂O₄, seven separations of O 1s from a metal's line, less the same in that metal's own oxide, were 92% (0.23 eV) off in r²SCAN, which misses that bar, though the sources themselves scatter by 0.1 to 0.3 eV. The shifts of metal–metal bonds in GaSe and InSe had the right sign and were 33% too small, but are too few for a test. No shift at a vacancy or a hydride was checked."], "members": [{"member": "cell 1, site 107, O 158 (Ga2)", "note": "Its form leaves a lasting rearrangement of the film.", "r²SCAN": 1.22, "LAK": 1.35, "HSE06": 1.22}, {"member": "cell 1, site 108, O 149 (Ga2)", "r²SCAN": 0.88, "LAK": 1.02, "HSE06": 0.89}, {"r²SCAN": 1.18, "LAK": 1.3, "HSE06": 1.19}, {"member": "cell 1, site 80, O 151 (Ga2)", "r²SCAN": 1.91, "LAK": 2.05, "HSE06": 1.94}, {"member": "cell 2, site 103, O 170 (Ga3)", "r²SCAN": 1.76, "LAK": 1.87, "HSE06": 1.75}, {"member": "cell 2, site 114, O 76 (Ga2)", "r²SCAN": 1.88, "LAK": 2.01, "HSE06": 1.89}, {"note": "Its form leaves a lasting rearrangement of the film.", "r²SCAN": 1.81, "LAK": 1.92, "HSE06": 1.82}, {"member": "cell 2, site 154, O 154 (Ga2)", "r²SCAN": 1.75, "LAK": 1.85, "HSE06": 1.76}, {"r²SCAN": 1.14, "LAK": 1.29, "HSE06": 1.14}, {"member": "cell 3, site 144, O 168 (Ga2)", "LAK": 1.12}, {"note": "Its form leaves a lasting rearrangement of the film.", "r²SCAN": 1.25, "LAK": 1.37, "HSE06": 1.26}, {"member": "cell 3, site 165, O 147 (Ga2)", "r²SCAN": 1.42, "LAK": 1.56, "HSE06": 1.45}, {"note": "Its form leaves a lasting rearrangement of the film."}, {"member": "cell 4, site 168, O 113 (Ga2)", "note": "Its form leaves a lasting rearrangement of the film.", "r²SCAN": 1.39, "LAK": 1.51, "HSE06": 1.4}, {"member": "cell 4, site 179, O 119 (Ga2)", "r²SCAN": 1.41, "LAK": 1.51, "HSE06": 1.43}, {"member": "cell 4, site 93, O 132 (Ga3)", "LAK": 1.2}, {"member": "cell 5, site 112, O 77 (Ga2)", "note": "Its form leaves a lasting rearrangement of the film.", "r²SCAN": 1.68, "LAK": 1.82, "HSE06": 1.72}, {"r²SCAN": 1.43, "LAK": 1.54, "HSE06": 1.47}, {"r²SCAN": 1.49, "LAK": 1.61, "HSE06": 1.52}, {"member": "cell 5, site 165, O 160 (Ga2)", "r²SCAN": 1.3, "LAK": 1.45, "HSE06": 1.31}, {"member": "cell 6, site 102, O 147 (Ga3)", "note": "Its form lies over another that a wider search found at its site.", "r²SCAN": 1.17, "LAK": 1.29, "HSE06": 1.16}, {"member": "cell 6, site 112, O 113 (Ga2)", "r²SCAN": 1.73, "LAK": 1.88, "HSE06": 1.76}, {"member": "cell 6, site 126, O 164 (Ga2)", "r²SCAN": 1.97, "LAK": 2.08, "HSE06": 2.02}, {"member": "cell 7, site 131, O 95 (Ga3)", "r²SCAN": 1.1, "LAK": 1.2, "HSE06": 1.1}, {"member": "cell 7, site 166, O 97 (Ga2)", "r²SCAN": 1.3, "LAK": 1.42, "HSE06": 1.29}, {"member": "cell 7, site 179, O 99 (Ga2)", "r²SCAN": 0.77, "LAK": 0.85, "HSE06": 0.77}, {"member": "cell 7, site 75, O 96 (Ga2)", "note": "Its form leaves a lasting rearrangement of the film.", "r²SCAN": 1.15, "LAK": 1.25, "HSE06": 1.16}, {"member": "cell 8, site 121, O 154 (Ga2)", "r²SCAN": 1.58, "LAK": 1.72, "HSE06": 1.61}, {"member": "cell 8, site 129, O 128 (Ga3)", "r²SCAN": 1.72, "LAK": 1.86, "HSE06": 1.74}, {"member": "cell 8, site 156, O 164 (Ga2)", "note": "Its form leaves a lasting rearrangement of the film. Its form lies over another that a wider search found at its site.", "r²SCAN": 1.64, "LAK": 1.78, "HSE06": 1.67}, {"member": "cell 8, site 83, O 125 (Ga2)", "r²SCAN": 1.14, "LAK": 1.25, "HSE06": 1.15}]}, {"quantity": "the O 1s shift of the most changed O within 4 Å at charge −1, with the hole, in eV", "methods_and_checks": ["Plane-wave PAW DFT in VASP 6.6.1, with the potentials In_d, Ga_d_GW, Zn, O and H, at 450 eV, in a periodic amorphous cell of about 72 metal atoms, made self-consistent at the one k-point (¼, ¼, ¼). Each run begins with a rough one in PBEsol, which in a charged cell gives a BRMIX warning, as it starts from neutral atoms. Every run is a single point at a structure that r²SCAN relaxed in our DFT code, in a cell that a learned potential had quenched. A defect's structure is a minimum from a search about one site. It needn't be the lowest there, nor its charge the stable one. The cell has one defect for about 100 O, and a uniform background cancels any charge. Its O are matched to the perfect film's by the least movement, which also names any vacant site, and a distance from the defect is from the nearest of that site and its H. r²SCAN and LAK are meta-GGAs, and HSE06 is a screened hybrid. A shift is a core electron's binding energy, as XPS sees it, less its element's mean in the perfect cell. An initial-state shift has no hole, and is that of the depth of r²SCAN's 1s level, for the metals too. A shift with the hole comes from the cost in total energy of taking an electron from one atom's O 1s, In 3d, Ga 2p or Zn 2p shell and out of the cell, while the valence electrons relax, without spin, and the atoms and the other core electrons are held. That cost less the 1s level's depth is set against its mean over eight O, or two atoms of that metal, drawn at random from the perfect cell, and the difference is added to the initial-state shift. A defect's cell is aligned with the perfect one on the levels of the half of the atoms that lie furthest from the defect. The atoms described are any hydroxyl's O, the nearest metal to any H on metal and, where electrons are trapped, the nearby metal or pair of metals whose spheres gain most s electrons in r²SCAN. Beside an H, those must also match the metals that hold the electrons in our DFT code. If that leaves no O or no metal, the most changed one is added, which is that within 4 Å whose 1s level the defect moves most, up or down. In, Ga and Zn count as bonded to O within 2.65, 2.35 and 2.5 Å, and to H within 2.45, 2.2 and 2.25, and H to O within 1.3. An initial-state shift can have the wrong sign beside a defect: in our first 450 or so defects, r²SCAN's hole added 0.4 to 1.0 eV at a hydroxyl, and took 0.3 to 1.0 eV from a metal with trapped electrons, 0.2 ± 0.1 from a hydride's metal and 0.1 ± 0.2 from an O beside a vacancy. Beside a charged defect that was alone, with no free carriers, the shifts would be roughly 0.2 eV higher for each positive charge and lower for each negative one, which can be 100% of them, and that isn't added. The few drawn atoms leave the zero of the shifts with a hole unsure by about 0.04 eV, or 8% of a shift of 0.5 eV. In five defects' cells, a cutoff of 600 eV or four k-points moved r²SCAN's shifts by at most 0.01 eV, or 2% of their mean size. Between gases, such shifts were within about 5% of those of PySCF with all electrons, though each metal had only two or three gases. No larger cell was tried, and no second code has repeated a film. Against hydroxyls' measured O 1s shifts in eight crystalline hydroxides and oxyhydroxides, r²SCAN's were 14% (0.16 eV) off on average, mostly too small, which passes our bar of 25%. LAK's and HSE06's were 12% off. In amorphous InGaZnO₄, ZnGa₂O₄ and ZnAl₂O₄, seven separations of O 1s from a metal's line, less the same in that metal's own oxide, were 92% (0.23 eV) off in r²SCAN, which misses that bar, though the sources themselves scatter by 0.1 to 0.3 eV. The shifts of metal–metal bonds in GaSe and InSe had the right sign and were 33% too small, but are too few for a test. No shift at a vacancy or a hydride was checked."], "members": [{"member": "cell 1, site 107, O 99 (Ga3)", "note": "Its form is of a sort that usually isn't the lowest at this charge. Its form relaxes to another structure in HSE06.", "r²SCAN": -0.45, "LAK": -0.43}, {"member": "cell 1, site 108, O 109 (Ga3)", "note": "Its form is of a sort that usually isn't the lowest at this charge.", "r²SCAN": -0.79, "LAK": -0.79}, {"note": "Its form is of a sort that usually isn't the lowest at this charge.", "r²SCAN": -0.25, "LAK": -0.24, "HSE06": -0.26}, {"member": "cell 1, site 80, O 170 (Ga3)", "note": "Its form leaves a lasting rearrangement of the film. Its form is of a sort that usually isn't the lowest at this charge.", "r²SCAN": 0.14, "LAK": 0.13, "HSE06": 0.14}, {"member": "cell 2, site 103, O 88 (Ga3)", "note": "Its form is of a sort that usually isn't the lowest at this charge.", "r²SCAN": -0.29, "LAK": -0.3, "HSE06": -0.3}, {"member": "cell 2, site 114, O 112 (Ga3)", "note": "Its form is of a sort that usually isn't the lowest at this charge.", "r²SCAN": -0.1, "LAK": -0.13, "HSE06": -0.1}, {"note": "Its form lies over another that a wider search found at its site. Its form is of a sort that usually isn't the lowest at this charge.", "r²SCAN": -0.33, "LAK": -0.34, "HSE06": -0.35}, {"note": "Its form is of a sort that usually isn't the lowest at this charge.", "r²SCAN": 0.05, "LAK": 0.02, "HSE06": 0.04}, {"member": "cell 2, site 154, O 86 (Ga3)", "note": "Its form is of a sort that usually isn't the lowest at this charge.", "r²SCAN": -0.02, "LAK": -0.02, "HSE06": -0.04}, {"note": "Its form leaves a lasting rearrangement of the film. Its form is of a sort that usually isn't the lowest at this charge.", "r²SCAN": -0.32, "LAK": -0.32, "HSE06": -0.32}, {"member": "cell 3, site 144, O 126 (Ga3)", "note": "Its form leaves a lasting rearrangement of the film. Its form is of a sort that usually isn't the lowest at this charge.", "r²SCAN": 0.24, "LAK": 0.26, "HSE06": 0.25}, {"note": "Its form is of a sort that usually isn't the lowest at this charge.", "r²SCAN": -0.01, "LAK": -0.01, "HSE06": -0.01}, {"member": "cell 3, site 165, O 168 (Ga3)", "note": "Its form is of a sort that usually isn't the lowest at this charge.", "r²SCAN": -1.41, "LAK": -1.4, "HSE06": -1.44}, {"note": "Its form is of a sort that usually isn't the lowest at this charge.", "r²SCAN": -0.72, "HSE06": -0.73}, {"member": "cell 4, site 168, O 101 (Ga4)", "note": "Its form leaves a lasting rearrangement of the film. Its form is of a sort that usually isn't the lowest at this charge.", "r²SCAN": 0.58, "LAK": 0.6, "HSE06": 0.6}, {"member": "cell 4, site 179, O 179 (Ga2)", "note": "Its form leaves a lasting rearrangement of the film. Its form is of a sort that usually isn't the lowest at this charge.", "r²SCAN": -0.96, "LAK": -0.95, "HSE06": -0.99}, {"member": "cell 4, site 93, O 88 (Ga3)", "note": "Its form is of a sort that usually isn't the lowest at this charge.", "r²SCAN": -1.33, "LAK": -1.36, "HSE06": -1.36}, {"member": "cell 5, site 112, O 112 (Ga3)", "note": "Its form leaves a lasting rearrangement of the film. Its form is of a sort that usually isn't the lowest at this charge.", "r²SCAN": -0.93, "LAK": -0.93, "HSE06": -0.95}, {"member": "cell 5, site 116, O 156 (Ga3)", "note": "Its form is of a sort that usually isn't the lowest at this charge.", "r²SCAN": -0.01, "LAK": 0.02, "HSE06": 0.0}, {"note": "Its form is of a sort that usually isn't the lowest at this charge.", "LAK": -0.1}, {"member": "cell 5, site 165, O 177 (Ga3)", "note": "Its form leaves a lasting rearrangement of the film. Its form is of a sort that usually isn't the lowest at this charge.", "r²SCAN": -0.88, "LAK": -0.87, "HSE06": -0.91}, {"member": "cell 6, site 102, O 123 (Ga3)", "note": "Its form is of a sort that usually isn't the lowest at this charge.", "r²SCAN": -0.56, "LAK": -0.57, "HSE06": -0.56}, {"member": "cell 6, site 112, O 112 (Ga3)", "note": "Its form leaves a lasting rearrangement of the film. Its form is of a sort that usually isn't the lowest at this charge.", "r²SCAN": -0.57, "LAK": -0.55, "HSE06": -0.59}, {"member": "cell 6, site 126, O 137 (Ga3)", "note": "Its form is of a sort that usually isn't the lowest at this charge.", "r²SCAN": 0.08, "LAK": 0.08, "HSE06": 0.08}, {"member": "cell 6, site 144, O 79 (Ga3)", "note": "Its form is of a sort that usually isn't the lowest at this charge.", "r²SCAN": -0.56, "LAK": -0.57, "HSE06": -0.58}, {"member": "cell 7, site 131, O 126 (Ga3)", "note": "Its form is of a sort that usually isn't the lowest at this charge.", "r²SCAN": -0.93, "LAK": -0.94, "HSE06": -0.96}, {"member": "cell 7, site 166, O 88 (Ga3)", "note": "Its form is of a sort that usually isn't the lowest at this charge.", "r²SCAN": -0.72, "LAK": -0.73, "HSE06": -0.76}, {"member": "cell 7, site 179, O 142 (Ga3)", "note": "Its form leaves a lasting rearrangement of the film. Its form is of a sort that usually isn't the lowest at this charge.", "r²SCAN": 0.24, "LAK": 0.23, "HSE06": 0.24}, {"member": "cell 7, site 75, O 157 (Ga3)", "note": "Its form is of a sort that usually isn't the lowest at this charge.", "r²SCAN": -0.69, "LAK": -0.69, "HSE06": -0.72}, {"member": "cell 8, site 121, O 76 (Ga2)", "note": "Its form is of a sort that usually isn't the lowest at this charge.", "LAK": -1.07, "HSE06": -1.11}, {"member": "cell 8, site 129, O 72 (Ga3)", "note": "Its form is of a sort that usually isn't the lowest at this charge.", "r²SCAN": -0.3, "LAK": -0.28, "HSE06": -0.3}, {"member": "cell 8, site 156, O 91 (Ga3)", "note": "Its form is of a sort that usually isn't the lowest at this charge.", "r²SCAN": -0.35, "HSE06": -0.34}, {"member": "cell 8, site 83, O 157 (Ga3)", "note": "Its form is of a sort that usually isn't the lowest at this charge.", "r²SCAN": -0.62, "LAK": -0.63, "HSE06": -0.61}]}]}